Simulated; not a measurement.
{"material": "FeB₄ on Ge(111)", "family": "metallic compounds on silicon and germanium", "design": {"semiconductor": "Ge", "face": "(111)", "contact": "FeB4"}, "name": "FeB₄ on Ge(111)", "semiconductor": "Ge", "semiconductor_face": "(111)", "contact": "FeB4", "contact_structure": "relaxed from COD 1512396", "contact_space_group": "Pnnm", "spin": "none, so any magnetic order is left out", "terminating_element": null, "segregated_element": null, "method": "Periodic cells of alternating semiconductor and contact, each with two interfaces and its own orientation of the contact, which takes the strain. The learned potential PET-MAD chose each cell's endings and arrangement. Our DFT code then relaxed all but the semiconductor's middle in r²SCAN (PAW, 480 eV). A barrier joins r²SCAN's Fermi level to the bulk's HSE06 band edges through the electrostatic potential in that middle, with spin–orbit coupling in the valence edge. It and the interface energy are means of the cell's two interfaces. The interface energy is against the bulk semiconductor and the strained contact, whose strain energy is the learned potential's, at the chemical potentials given, which are in the middle of any range that is left free, and against the pure element for any added atoms. That with no reservoir has each cell at the potentials that favour it least, of those that the two crystals allow. A relaxation has settled once its forces are under 0.12 eV/Å and the next step promises under 0.03 eV, or once they are under 0.35 eV/Å and two steps have gained under 0.03 eV.", "check_against_measurements": {"summary": "This method failed its comparison with measurements on such contacts. Against published barriers of 12 compound contacts on Si and Ge, half of them sputtered nitrides and most with one reading, it was 0.30 eV off (root mean square). The difference between two contacts was 0.36 eV off, which is worse than the 0.26 eV of predicting none, and had the right sign in only 7 of 18 pairs that differ by 0.2 eV or more. Three of the nitrides, including the worst miss, had an amorphous layer at the interface, which the calculation lacks, but it fails without them too. SiGe and interface energies are unchecked. So these values are this method's, and aren't known to be a real contact's.", "properties": {}}, "known_limit": "In the comparison with measurements, six of the seven contacts on Ge whose electron barriers were calculated under 0.35 eV measure 0.49 to 0.60 eV. So a low calculated electron barrier on Ge, or a high one for holes, is probably not a real contact's.", "notes": ["every interface is clean and at 0 K; the search lets the outer 3 to 4 Å of each crystal mix, which for a reactive metal can take up most or all of the contact, as that may be only 11 Å thick", "the search is short and can miss the lowest arrangement, and the barriers have no image lowering or band bending", "the k-mesh is shifted to leave out the zone's centre, so states at a band's very edge aren't sampled; a negative barrier means that the Fermi level lies in the band, and its size is rough", "VASP supplied the band edges' small steps from the k-mesh to the true extrema, and the spin–orbit shift"], "caution": "Some of these results are doubtful; see the notes after them.", "electron_barrier_eV": 0.63, "hole_barrier_eV": 0.03, "hse06_band_gap_eV": 0.65, "interface_energy_J_per_m2": 1.29, "interface_energy_with_no_reservoir_J_per_m2": 1.46, "values_are": "means over the cells", "cells_without_a_result": 0, "barrier_standard_error_eV": 0.07, "barrier_standard_error_is": "from the 0.14 eV by which such a contact's cells usually scatter", "chemical_potentials_against_the_elements_eV": {"Ge": 0.0, "Fe": -0.23, "B": -0.06}, "cells": [{"contact_face": "(100)", "contact_strains_percent": [1.2, 0.1], "area_angstrom2": 111.6, "formula": "B168Fe52Ge122", "electron_barrier_eV": 0.61, "hole_barrier_eV": 0.04, "interface_energy_J_per_m2": 1.27, "k_mesh": [4, 2, 1], "largest_force_eV_per_angstrom": 0.139, "relaxation_settled": true, "thickest_mixed_layer_angstrom": 0.2, "contact_atoms": 220, "contact_atoms_over_3.6_angstrom_from_the_semiconductors": 148, "structure_from_the_learned_potential": {"lattice_angstrom": [[8.027, 0.0, 0.0], [0.0, 13.902, 0.0], [2.928, -6.701, 38.995]], "species": ["B", "B", "B", "B", "B", "B", "B", "Fe", "Fe", "Fe", "Fe", "Fe", "Fe", "Fe", "B", "B", "B", "B", "B", "B", "B", "B", "B", "B", "B", "B", "B", "B", "B", "B", "B", "B", "B", "B", "B", "B", "B", "B", "B", "B", "B", "B", "Fe", "Fe", "Fe", "Fe", "Fe", "Fe", "Fe", "Ge", "Ge", "Ge", "Fe", "Ge", "Ge", "Ge", "Ge", "Ge", "Ge", "Ge", "Ge", "Ge", "Ge", "Ge", "Ge", "Ge", "Ge", "Ge", "Ge", "Ge", "Ge", "Ge", "Ge", "Ge", "Ge", "Ge", "Ge", "Ge", "Ge", "Ge", "Ge", "Ge", "Ge", "Ge", "Ge", "Ge", "Ge", "Ge", "Ge", "Ge", "Ge", "Ge", "Ge", "Ge", "Ge", "Ge", "Ge", "Ge", "Ge", "Ge", "Ge", "Ge", "Ge", "Ge", "Ge", "Ge", "Ge", "Ge", "Ge", "Ge", "Ge", "Ge", "Ge", "Ge", "Ge", "Ge", "Ge", "Ge", "Ge", "Ge", "Ge", "Ge", "Ge", "Ge", "Ge", "Ge", "Ge", "Ge", "Ge", "Ge", "Ge", "Ge", "Ge", "Ge", "Ge", "Ge", "Ge", "Ge", "Ge", "Ge", "Ge", "Ge", "Ge", "Ge", "Ge", "Ge", "Ge", "Ge", "Ge", "Ge", "Ge", "Ge", "Ge", "Ge", "Ge", "Ge", "Ge", "Ge", "Ge", "Ge", "Ge", "Ge", "Ge", "Ge", "Ge", "Ge", "Ge", "Ge", "Ge", "Ge", "Ge", "Ge", "Fe", "Fe", "Fe", "Fe", "Fe", "Fe", "Fe", "Fe", "Fe", "B", "B", "B", "B", "B", "B", "B", "B", "B", "B", "B", "B", "B", "B", "B", "B", "B", "B", "B", "B", "B", "B", "B", "B", "B", "B", "B", "B", "Fe", "Fe", "Fe", "Fe", "Fe", "Fe", "Fe", "B", "B", "B", "B", "B", "B", "B", "B", "B", "B", "B", "B", "B", "B", "B", "B", "B", "B", "B", "B", "B", "B", "B", "B", "B", "B", "B", "B", "Fe", "Fe", "Fe", "Fe", "Fe", "Fe", "Fe", "B", "B", "B", "B", "B", "B", "B", "B", "B", "B", "B", "B", "B", "B", "B", "B", "B", "B", "B", "B", "B", "B", "B", "B", "B", "B", "B", "B", "Fe", "Fe", "Fe", "Fe", "Fe", "Fe", "Fe", "B", "B", "B", "B", "B", "B", "B", "B", "B", "B", "B", "B", "B", "B", "B", "B", "B", "B", "B", "B", "B", "B", "B", "B", "B", "B", "B", "B", "Fe", "Fe", "Fe", "Fe", "Fe", "Fe", "Fe", "B", "B", "B", "B", "B", "B", "B", "B", "B", "B", "B", "B", "B", "B", "B", "B", "B", "B", "B", "B", "B"], "cartesian_positions_angstrom": [[0.611, 5.842, -15.653], [7.502, 11.805, -15.665], [5.18, 9.783, -15.645], [4.048, 1.869, -15.684], [1.711, 13.793, -15.725], [6.335, 3.847, -15.647], [2.919, 7.809, -15.559], [7.386, 7.276, -14.919], [6.307, 13.299, -14.943], [5.079, 5.271, -14.929], [2.824, 3.34, -14.945], [0.416, 1.27, -14.959], [3.86, 11.193, -14.889], [1.703, 9.3, -14.853], [6.117, 8.743, -14.139], [4.966, 0.784, -14.126], [0.412, 10.742, -14.036], [1.529, 4.761, -14.096], [7.265, 2.774, -14.045], [2.711, 12.686, -13.98], [3.819, 6.758, -14.051], [7.346, 12.009, -13.776], [4.984, 10.014, -13.757], [0.419, 6.035, -13.763], [1.577, 0.05, -13.826], [3.86, 2.057, -13.778], [6.172, 4.02, -13.701], [7.905, 9.006, -13.638], [4.492, 12.975, -13.624], [5.618, 7.017, -13.641], [5.559, 11.735, -13.667], [2.75, 8.005, -13.568], [1.014, 3.033, -13.642], [3.31, 5.021, -13.621], [6.678, 5.72, -13.552], [6.762, 1.047, -13.525], [2.182, 10.996, -13.479], [2.087, 1.768, -13.663], [4.412, 3.748, -13.528], [0.971, 7.749, -13.456], [7.843, 13.726, -13.399], [3.245, 9.706, -13.304], [6.67, 10.307, -12.814], [3.337, 0.401, -12.828], [5.569, 2.278, -12.714], [7.988, 4.386, -12.687], [2.089, 6.222, -12.657], [1.023, 12.382, -12.671], [4.644, 8.398, -12.621], [5.935, 6.372, -11.574], [0.186, 8.884, -11.501], [3.898, 4.464, -11.554], [7.31, 0.479, -11.414], [1.58, 3.555, -11.031], [1.916, 10.614, -11.278], [6.868, 12.166, -11.402], [4.903, 0.257, -11.121], [1.548, 1.036, -11.468], [3.523, 7.1, -10.97], [0.335, 6.476, -10.907], [5.683, 9.605, -10.862], [6.935, 2.808, -10.878], [7.917, 0.106, -8.968], [1.921, 3.474, -8.564], [2.102, 10.514, -8.744], [4.092, 0.087, -8.702], [3.954, 6.965, -8.559], [6.037, 10.375, -8.566], [0.084, 6.865, -8.49], [6.052, 3.454, -8.627], [0.044, 11.687, -7.924], [1.953, 1.107, -7.878], [3.986, 4.613, -7.83], [4.063, 11.663, -7.819], [2.013, 8.202, -7.768], [6.043, 8.049, -7.783], [-0.036, 4.59, -7.688], [6.049, 1.176, -7.734], [6.02, 8.11, -5.325], [2.007, 8.11, -5.325], [8.027, 11.585, -5.325], [6.02, 1.158, -5.325], [4.013, 11.585, -5.325], [2.007, 1.158, -5.325], [8.027, 4.634, -5.325], [4.013, 4.634, -5.325], [0.0, 9.268, -4.506], [4.013, 9.268, -4.506], [2.007, 12.744, -4.506], [0.0, 2.317, -4.506], [6.02, 12.744, -4.506], [4.013, 2.317, -4.506], [2.007, 5.793, -4.506], [6.02, 5.793, -4.506], [8.027, 9.268, -2.048], [4.013, 9.268, -2.048], [2.007, 12.744, -2.048], [8.027, 2.317, -2.048], [6.02, 12.744, -2.048], [4.013, 2.317, -2.048], [2.007, 5.793, -2.048], [6.02, 5.793, -2.048], [2.007, 10.427, -1.229], [6.02, 10.427, -1.229], [4.013, 13.902, -1.229], [2.007, 3.476, -1.229], [0.0, 13.902, -1.229], [6.02, 3.476, -1.229], [4.013, 6.951, -1.229], [0.0, 6.951, -1.229], [2.007, 10.427, 1.229], [6.02, 10.427, 1.229], [4.013, 13.902, 1.229], [2.007, 3.476, 1.229], [8.027, 13.902, 1.229], [6.02, 3.476, 1.229], [4.013, 6.951, 1.229], [8.027, 6.951, 1.229], [4.013, 11.585, 2.048], [0.0, 11.585, 2.048], [6.02, 1.158, 2.048], [4.013, 4.634, 2.048], [2.007, 1.158, 2.048], [0.0, 4.634, 2.048], [6.02, 8.11, 2.048], [2.007, 8.11, 2.048], [4.013, 11.585, 4.506], [8.027, 11.585, 4.506], [6.02, 1.158, 4.506], [4.013, 4.634, 4.506], [2.007, 1.158, 4.506], [8.027, 4.634, 4.506], [6.02, 8.11, 4.506], [2.007, 8.11, 4.506], [6.02, 12.744, 5.325], [2.007, 12.744, 5.325], [0.0, 2.317, 5.325], [6.02, 5.793, 5.325], [4.013, 2.317, 5.325], [2.007, 5.793, 5.325], [0.0, 9.268, 5.325], [4.013, 9.268, 5.325], [0.031, 9.281, 7.737], [4.056, 2.322, 7.782], [6.036, 5.717, 7.785], [4.089, 9.257, 7.798], [5.932, 12.724, 7.78], [2.011, 5.745, 7.794], [0.044, 2.337, 7.808], [1.944, 12.821, 7.85], [8.015, 6.962, 8.5], [4.034, 6.893, 8.561], [2.053, 10.45, 8.53], [7.858, 0.034, 8.648], [2.11, 3.469, 8.774], [6.068, 3.409, 8.717], [6.12, 10.4, 8.743], [3.982, 0.06, 8.715], [5.744, 8.857, 10.921], [4.155, 6.87, 11.033], [3.268, 4.016, 11.056], [7.893, 7.129, 10.94], [1.95, 10.476, 10.977], [7.398, 11.094, 11.054], [7.196, 13.699, 11.104], [3.777, 0.67, 11.178], [6.385, 3.208, 11.219], [1.052, 2.113, 11.267], [4.583, 11.736, 11.3], [0.185, 4.844, 11.673], [2.04, 7.994, 11.572], [1.615, 13.205, 11.726], [4.535, 2.639, 12.659], [5.992, 10.247, 12.783], [6.316, 7.58, 12.95], [7.277, 1.51, 12.926], [3.951, 5.409, 12.973], [5.218, 13.672, 12.922], [0.6, 9.616, 12.995], [1.907, 3.626, 12.962], [2.728, 11.427, 12.97], [7.497, 6.102, 13.663], [0.634, 0.189, 13.702], [4.632, 11.781, 13.636], [4.072, 10.103, 13.704], [1.785, 8.126, 13.706], [6.343, 12.11, 13.726], [5.207, 4.171, 13.873], [0.568, 4.854, 13.797], [1.132, 1.89, 13.792], [5.759, 5.845, 13.873], [2.869, 6.862, 13.791], [1.726, 12.832, 13.859], [6.281, 2.844, 13.917], [5.129, 8.796, 13.893], [2.899, 2.185, 13.898], [4.038, 0.917, 13.916], [8.053, 7.843, 13.926], [7.504, 10.88, 13.934], [2.325, 9.819, 14.006], [6.911, 13.772, 13.973], [3.452, 3.886, 14.159], [4.652, 7.096, 14.26], [8.079, 3.135, 14.258], [3.516, 13.067, 14.245], [6.964, 9.106, 14.303], [2.328, 5.192, 14.258], [1.214, 11.094, 14.375], [5.819, 1.129, 14.439], [6.824, 4.587, 15.123], [2.227, 0.654, 15.105], [1.087, 6.586, 15.103], [3.41, 8.57, 15.115], [7.967, 12.542, 15.15], [4.554, 2.607, 15.209], [5.66, 10.589, 15.147], [5.586, 6.049, 15.854], [0.98, 2.075, 15.849], [4.426, 12.009, 15.879], [7.872, 8.027, 15.869], [2.134, 10.024, 15.892], [6.72, 0.091, 15.889], [3.314, 4.032, 16.03], [2.215, 5.297, 16.134], [4.496, 7.281, 16.149], [6.785, 9.285, 16.147], [3.355, 13.243, 16.102], [1.053, 11.275, 16.199], [5.65, 1.326, 16.242], [7.943, 3.32, 16.151], [2.759, 2.3, 16.268], [5.108, 4.328, 16.287], [7.371, 6.301, 16.231], [3.922, 10.287, 16.239], [1.628, 8.28, 16.24], [6.2, 12.267, 16.252], [0.485, 0.356, 16.25], [0.429, 5.046, 16.614], [2.716, 7.026, 16.606], [5.001, 9.018, 16.619], [1.565, 12.998, 16.625], [7.293, 11.012, 16.636], [3.853, 1.057, 16.65], [6.174, 3.062, 16.658], [1.692, 3.568, 17.361], [3.998, 5.567, 17.364], [6.281, 7.547, 17.34], [2.84, 11.525, 17.36], [0.546, 9.53, 17.352], [5.124, 13.502, 17.378], [7.438, 1.601, 17.377], [2.955, 2.097, 18.126], [5.272, 4.103, 18.135], [7.553, 6.082, 18.095], [4.108, 10.054, 18.102], [1.815, 8.066, 18.099], [6.402, 12.039, 18.111], [0.674, 0.128, 18.11], [0.607, 4.828, 18.462], [2.9, 6.815, 18.46], [5.194, 8.802, 18.453], [1.759, 12.78, 18.467], [7.487, 10.786, 18.466], [4.048, 0.853, 18.482], [6.35, 2.843, 18.489], [3.472, 3.842, 18.502], [5.776, 5.832, 18.505], [8.058, 7.809, 18.493], [4.617, 11.782, 18.507], [2.327, 9.801, 18.492], [6.914, 13.772, 18.502], [1.183, 1.854, 18.516], [2.384, 5.088, 18.878], [4.684, 7.08, 18.869], [6.971, 9.058, 18.871], [3.535, 13.035, 18.89], [1.244, 11.05, 18.872], [5.83, 1.116, 18.889], [8.126, 3.106, 18.895], [4.552, 2.591, 19.614], [6.852, 4.579, 19.621], [1.11, 6.558, 19.608], [5.699, 10.532, 19.612], [3.409, 8.546, 19.603], [7.996, 12.521, 19.609], [2.262, 0.607, 19.627], [3.276, 4.063, 20.352], [5.573, 6.048, 20.35], [7.858, 8.035, 20.34], [4.42, 12.01, 20.353], [2.128, 10.023, 20.339], [6.716, 0.093, 20.351], [0.984, 2.08, 20.363], [2.185, 5.307, 20.73], [4.489, 7.3, 20.72], [6.777, 9.283, 20.728], [3.346, 13.265, 20.743], [1.049, 11.276, 20.721], [5.632, 1.343, 20.737], [7.931, 3.331, 20.748], [2.768, 2.344, 20.781], [5.066, 4.32, 20.765], [7.35, 6.312, 20.772], [3.91, 10.283, 20.757], [1.616, 8.301, 20.742], [6.204, 12.273, 20.761], [0.474, 0.35, 20.762], [0.4, 5.058, 21.148], [2.696, 7.04, 21.075], [4.991, 9.032, 21.113], [1.556, 13.002, 21.12], [7.288, 11.02, 21.099], [3.855, 1.096, 21.148], [6.142, 3.065, 21.133], [1.681, 3.604, 21.902], [3.973, 5.571, 21.851], [6.25, 7.562, 21.882], [2.825, 11.532, 21.871], [0.53, 9.555, 21.845], [5.125, 13.53, 21.88], [7.416, 1.594, 21.871], [2.968, 2.122, 22.62], [5.245, 4.104, 22.606], [7.528, 6.088, 22.615], [4.092, 10.068, 22.595], [1.791, 8.09, 22.561], [6.393, 12.057, 22.586], [0.664, 0.128, 22.596], [0.579, 4.848, 23.042], [2.883, 6.822, 22.902], [5.165, 8.827, 22.995], [1.746, 12.783, 22.977], [7.485, 10.802, 22.942], [4.065, 0.883, 23.018], [6.334, 2.826, 22.979], [3.488, 3.846, 23.08], [5.738, 5.839, 23.099], [8.052, 7.822, 23.038], [4.61, 11.792, 23.047], [2.311, 9.808, 23.051], [6.914, 13.771, 23.061], [1.181, 1.852, 23.043]]}, "structure_relaxed_in_r2scan": {"lattice_angstrom": [[8.027, 0.0, 0.0], [0.0, 13.902, 0.0], [2.951, -6.658, 39.007]], "species": ["B", "B", "B", "B", "B", "B", "B", "Fe", "Fe", "Fe", "Fe", "Fe", "Fe", "Fe", "B", "B", "B", "B", "B", "B", "B", "B", "B", "B", "B", "B", "B", "B", "B", "B", "B", "B", "B", "B", "B", "B", "B", "B", "B", "B", "B", "B", "Fe", "Fe", "Fe", "Fe", "Fe", "Fe", "Fe", "Ge", "Ge", "Ge", "Fe", "Ge", "Ge", "Ge", "Ge", "Ge", "Ge", "Ge", "Ge", "Ge", "Ge", "Ge", "Ge", "Ge", "Ge", "Ge", "Ge", "Ge", "Ge", "Ge", "Ge", "Ge", "Ge", "Ge", "Ge", "Ge", "Ge", "Ge", "Ge", "Ge", "Ge", "Ge", "Ge", "Ge", "Ge", "Ge", "Ge", "Ge", "Ge", "Ge", "Ge", "Ge", "Ge", "Ge", "Ge", "Ge", "Ge", "Ge", "Ge", "Ge", "Ge", "Ge", "Ge", "Ge", "Ge", "Ge", "Ge", "Ge", "Ge", "Ge", "Ge", "Ge", "Ge", "Ge", "Ge", "Ge", "Ge", "Ge", "Ge", "Ge", "Ge", "Ge", "Ge", "Ge", "Ge", "Ge", "Ge", "Ge", "Ge", "Ge", "Ge", "Ge", "Ge", "Ge", "Ge", "Ge", "Ge", "Ge", "Ge", "Ge", "Ge", "Ge", "Ge", "Ge", "Ge", "Ge", "Ge", "Ge", "Ge", "Ge", "Ge", "Ge", "Ge", "Ge", "Ge", "Ge", "Ge", "Ge", "Ge", "Ge", "Ge", "Ge", "Ge", "Ge", "Ge", "Ge", "Ge", "Ge", "Ge", "Ge", "Fe", "Fe", "Fe", "Fe", "Fe", "Fe", "Fe", "Fe", "Fe", "B", "B", "B", "B", "B", "B", "B", "B", "B", "B", "B", "B", "B", "B", "B", "B", "B", "B", "B", "B", "B", "B", "B", "B", "B", "B", "B", "B", "Fe", "Fe", "Fe", "Fe", "Fe", "Fe", "Fe", "B", "B", "B", "B", "B", "B", "B", "B", "B", "B", "B", "B", "B", "B", "B", "B", "B", "B", "B", "B", "B", "B", "B", "B", "B", "B", "B", "B", "Fe", "Fe", "Fe", "Fe", "Fe", "Fe", "Fe", "B", "B", "B", "B", "B", "B", "B", "B", "B", "B", "B", "B", "B", "B", "B", "B", "B", "B", "B", "B", "B", "B", "B", "B", "B", "B", "B", "B", "Fe", "Fe", "Fe", "Fe", "Fe", "Fe", "Fe", "B", "B", "B", "B", "B", "B", "B", "B", "B", "B", "B", "B", "B", "B", "B", "B", "B", "B", "B", "B", "B", "B", "B", "B", "B", "B", "B", "B", "Fe", "Fe", "Fe", "Fe", "Fe", "Fe", "Fe", "B", "B", "B", "B", "B", "B", "B", "B", "B", "B", "B", "B", "B", "B", "B", "B", "B", "B", "B", "B", "B"], "cartesian_positions_angstrom": [[0.573, 5.808, -15.681], [7.482, 11.773, -15.7], [5.17, 9.766, -15.664], [4.011, 1.834, -15.692], [1.692, 13.745, -15.738], [6.301, 3.823, -15.663], [2.89, 7.794, -15.61], [7.362, 7.246, -14.952], [6.314, 13.281, -15.0], [5.06, 5.257, -14.95], [2.759, 3.272, -14.972], [0.366, 1.207, -15.015], [3.903, 11.198, -14.944], [1.649, 9.249, -14.902], [6.1, 8.723, -14.141], [4.928, 0.751, -14.101], [0.405, 10.712, -14.062], [1.498, 4.707, -14.061], [7.24, 2.74, -14.025], [2.696, 12.659, -13.994], [3.798, 6.738, -14.062], [7.31, 11.969, -13.793], [4.971, 10.008, -13.741], [0.398, 6.005, -13.764], [1.546, 0.018, -13.843], [3.813, 2.028, -13.767], [6.134, 3.998, -13.694], [7.89, 8.968, -13.688], [4.489, 12.942, -13.496], [5.604, 6.984, -13.67], [5.53, 11.726, -13.571], [2.724, 8.007, -13.553], [0.968, 2.969, -13.582], [3.284, 4.994, -13.651], [6.656, 5.691, -13.559], [6.711, 1.01, -13.522], [2.177, 10.974, -13.518], [2.029, 1.74, -13.624], [4.363, 3.728, -13.548], [0.947, 7.717, -13.509], [7.805, 13.693, -13.408], [3.221, 9.71, -13.339], [6.694, 10.26, -12.83], [3.275, 0.367, -12.836], [5.536, 2.279, -12.757], [7.957, 4.383, -12.647], [2.073, 6.229, -12.698], [0.986, 12.345, -12.708], [4.611, 8.356, -12.673], [5.902, 6.42, -11.604], [0.217, 8.84, -11.551], [3.863, 4.445, -11.56], [7.274, 0.459, -11.44], [1.591, 3.57, -10.926], [1.925, 10.595, -11.337], [6.872, 12.139, -11.386], [4.853, 0.248, -11.14], [1.482, 1.207, -11.535], [3.505, 7.05, -10.96], [0.31, 6.435, -10.913], [5.658, 9.647, -10.884], [6.874, 2.8, -10.889], [7.884, 0.103, -8.978], [1.921, 3.489, -8.491], [2.081, 10.502, -8.753], [4.074, 0.073, -8.713], [3.954, 6.94, -8.541], [6.012, 10.393, -8.559], [0.071, 6.873, -8.494], [6.051, 3.438, -8.613], [0.028, 11.692, -7.929], [1.933, 1.097, -7.888], [4.0, 4.6, -7.804], [4.03, 11.66, -7.813], [2.012, 8.198, -7.774], [6.031, 8.053, -7.793], [-0.048, 4.605, -7.676], [6.037, 1.157, -7.731], [6.02, 8.11, -5.325], [2.007, 8.11, -5.325], [8.027, 11.585, -5.325], [6.02, 1.158, -5.325], [4.013, 11.585, -5.325], [2.007, 1.158, -5.325], [8.027, 4.634, -5.325], [4.013, 4.634, -5.325], [0.0, 9.268, -4.506], [4.013, 9.268, -4.506], [2.007, 12.744, -4.506], [0.0, 2.317, -4.506], [6.02, 12.744, -4.506], [4.013, 2.317, -4.506], [2.007, 5.793, -4.506], [6.02, 5.793, -4.506], [8.027, 9.268, -2.048], [4.013, 9.268, -2.048], [2.007, 12.744, -2.048], [8.027, 2.317, -2.048], [6.02, 12.744, -2.048], [4.013, 2.317, -2.048], [2.007, 5.793, -2.048], [6.02, 5.793, -2.048], [2.007, 10.427, -1.229], [6.02, 10.427, -1.229], [4.013, 13.902, -1.229], [2.007, 3.476, -1.229], [0.0, 13.902, -1.229], [6.02, 3.476, -1.229], [4.013, 6.951, -1.229], [0.0, 6.951, -1.229], [2.007, 10.427, 1.229], [6.02, 10.427, 1.229], [4.013, 13.902, 1.229], [2.007, 3.476, 1.229], [8.027, 13.902, 1.229], [6.02, 3.476, 1.229], [4.013, 6.951, 1.229], [8.027, 6.951, 1.229], [4.013, 11.585, 2.048], [0.0, 11.585, 2.048], [6.02, 1.158, 2.048], [4.013, 4.634, 2.048], [2.007, 1.158, 2.048], [0.0, 4.634, 2.048], [6.02, 8.11, 2.048], [2.007, 8.11, 2.048], [4.013, 11.585, 4.506], [8.027, 11.585, 4.506], [6.02, 1.158, 4.506], [4.013, 4.634, 4.506], [2.007, 1.158, 4.506], [8.027, 4.634, 4.506], [6.02, 8.11, 4.506], [2.007, 8.11, 4.506], [6.02, 12.744, 5.325], [2.007, 12.744, 5.325], [0.0, 2.317, 5.325], [6.02, 5.793, 5.325], [4.013, 2.317, 5.325], [2.007, 5.793, 5.325], [0.0, 9.268, 5.325], [4.013, 9.268, 5.325], [0.015, 9.292, 7.735], [4.073, 2.302, 7.787], [6.038, 5.728, 7.783], [4.072, 9.267, 7.786], [5.958, 12.744, 7.795], [2.001, 5.758, 7.799], [0.052, 2.339, 7.802], [1.962, 12.794, 7.852], [8.008, 6.985, 8.51], [4.037, 6.908, 8.536], [2.038, 10.434, 8.559], [7.918, 0.032, 8.64], [2.114, 3.456, 8.734], [6.072, 3.42, 8.717], [6.089, 10.411, 8.718], [3.977, 0.038, 8.743], [5.703, 8.915, 10.946], [4.195, 6.824, 10.991], [3.191, 4.129, 11.064], [7.926, 7.14, 10.96], [2.018, 10.406, 11.028], [7.466, 11.032, 11.102], [7.274, 13.658, 11.07], [3.701, 0.692, 11.232], [6.352, 3.189, 11.26], [1.171, 2.116, 11.155], [4.59, 11.515, 11.172], [0.112, 4.856, 11.75], [2.098, 7.956, 11.606], [1.612, 13.205, 11.788], [4.443, 2.699, 12.683], [5.986, 10.276, 12.828], [6.328, 7.547, 12.961], [7.346, 1.495, 12.892], [4.004, 5.471, 13.02], [5.112, 13.53, 12.976], [0.548, 9.56, 13.041], [1.851, 3.58, 12.99], [2.84, 11.541, 13.018], [7.516, 6.09, 13.705], [0.629, 0.171, 13.752], [4.675, 11.725, 13.763], [4.088, 10.086, 13.721], [1.802, 8.13, 13.741], [6.363, 12.095, 13.781], [5.216, 4.175, 13.867], [0.573, 4.852, 13.85], [1.121, 1.859, 13.841], [5.785, 5.848, 13.904], [2.873, 6.874, 13.814], [1.717, 12.846, 13.915], [6.277, 2.846, 13.867], [5.15, 8.802, 13.887], [2.869, 2.171, 13.89], [4.016, 0.918, 13.915], [8.055, 7.821, 13.972], [7.504, 10.853, 13.979], [2.342, 9.841, 13.953], [6.89, 13.769, 13.947], [3.453, 3.888, 14.093], [4.653, 7.109, 14.276], [8.067, 3.139, 14.269], [3.524, 13.054, 14.334], [6.953, 9.098, 14.315], [2.349, 5.18, 14.299], [1.236, 11.103, 14.35], [5.784, 1.15, 14.343], [6.828, 4.582, 15.163], [2.237, 0.66, 15.154], [1.096, 6.585, 15.167], [3.403, 8.576, 15.158], [7.969, 12.541, 15.177], [4.56, 2.601, 15.212], [5.679, 10.573, 15.242], [5.594, 6.043, 15.903], [0.988, 2.062, 15.903], [4.429, 12.009, 15.913], [7.884, 8.013, 15.924], [2.14, 10.027, 15.904], [6.733, 0.078, 15.916], [3.304, 4.047, 15.976], [2.217, 5.305, 16.15], [4.505, 7.285, 16.141], [6.8, 9.266, 16.152], [3.361, 13.247, 16.132], [1.059, 11.27, 16.191], [5.657, 1.322, 16.186], [7.948, 3.31, 16.141], [2.766, 2.322, 16.265], [5.091, 4.325, 16.275], [7.367, 6.296, 16.25], [3.92, 10.287, 16.248], [1.636, 8.294, 16.255], [6.202, 12.264, 16.266], [0.483, 0.352, 16.258], [0.433, 5.039, 16.6], [2.724, 7.03, 16.591], [5.009, 9.014, 16.607], [1.577, 12.999, 16.617], [7.306, 11.004, 16.627], [3.858, 1.055, 16.626], [6.178, 3.058, 16.627], [1.692, 3.574, 17.391], [3.996, 5.566, 17.393], [6.284, 7.546, 17.385], [2.834, 11.524, 17.401], [0.551, 9.534, 17.398], [5.143, 13.519, 17.415], [7.426, 1.593, 17.405], [2.952, 2.117, 18.149], [5.256, 4.113, 18.155], [7.541, 6.094, 18.135], [4.1, 10.069, 18.138], [1.811, 8.082, 18.134], [6.398, 12.054, 18.149], [0.667, 0.138, 18.141], [0.598, 4.839, 18.442], [2.893, 6.827, 18.438], [5.186, 8.816, 18.436], [1.75, 12.789, 18.456], [7.481, 10.801, 18.455], [4.04, 0.87, 18.46], [6.338, 2.857, 18.462], [3.468, 3.845, 18.524], [5.767, 5.836, 18.526], [8.052, 7.818, 18.516], [4.614, 11.793, 18.521], [2.322, 9.808, 18.519], [6.91, 13.778, 18.53], [1.176, 1.86, 18.529], [2.378, 5.102, 18.849], [4.676, 7.095, 18.844], [6.964, 9.075, 18.857], [3.53, 13.048, 18.873], [1.235, 11.063, 18.865], [5.822, 1.132, 18.872], [8.119, 3.118, 18.869], [4.558, 2.597, 19.62], [6.856, 4.581, 19.624], [1.11, 6.56, 19.609], [5.696, 10.537, 19.621], [3.41, 8.552, 19.611], [7.997, 12.527, 19.623], [2.261, 0.611, 19.632], [3.294, 4.05, 20.382], [5.592, 6.036, 20.384], [7.87, 8.026, 20.374], [4.435, 12.003, 20.387], [2.14, 10.016, 20.376], [6.73, 0.085, 20.388], [0.998, 2.073, 20.388], [2.202, 5.306, 20.704], [4.5, 7.294, 20.698], [6.783, 9.284, 20.718], [3.353, 13.264, 20.728], [1.054, 11.273, 20.718], [5.642, 1.342, 20.727], [7.938, 3.328, 20.731], [2.781, 2.335, 20.802], [5.079, 4.31, 20.796], [7.366, 6.305, 20.806], [3.917, 10.274, 20.791], [1.626, 8.293, 20.772], [6.215, 12.266, 20.798], [0.484, 0.346, 20.792], [0.425, 5.052, 21.112], [2.715, 7.032, 21.046], [5.003, 9.018, 21.091], [1.568, 12.994, 21.1], [7.298, 11.013, 21.094], [3.866, 1.088, 21.121], [6.159, 3.06, 21.117], [1.688, 3.604, 21.866], [3.98, 5.574, 21.822], [6.259, 7.567, 21.858], [2.828, 11.539, 21.852], [0.527, 9.56, 21.834], [5.124, 13.533, 21.858], [7.417, 1.603, 21.847], [2.97, 2.132, 22.635], [5.26, 4.121, 22.641], [7.54, 6.109, 22.651], [4.076, 10.071, 22.631], [1.784, 8.101, 22.578], [6.382, 12.063, 22.632], [0.657, 0.145, 22.626], [0.604, 4.857, 23.021], [2.892, 6.82, 22.889], [5.156, 8.815, 22.984], [1.743, 12.787, 22.975], [7.473, 10.802, 22.973], [4.067, 0.88, 23.017], [6.349, 2.846, 23.006], [3.491, 3.859, 23.086], [5.751, 5.844, 23.12], [8.04, 7.834, 23.077], [4.594, 11.797, 23.092], [2.298, 9.827, 23.089], [6.902, 13.788, 23.096], [1.176, 1.868, 23.057]]}}, {"contact_face": "(110)", "contact_strains_percent": [0.4, 0.4], "area_angstrom2": 83.7, "formula": "B134Fe40Ge84", "electron_barrier_eV": 0.59, "hole_barrier_eV": 0.06, "interface_energy_J_per_m2": 1.2, "k_mesh": [4, 2, 1], "largest_force_eV_per_angstrom": 0.096, "relaxation_settled": true, "thickest_mixed_layer_angstrom": 0.0, "contact_atoms": 174, "contact_atoms_over_3.6_angstrom_from_the_semiconductors": 108, "structure_from_the_learned_potential": {"lattice_angstrom": [[0.0, 6.951, 0.0], [-12.04, 0.0, 0.0], [2.997, -1.342, 38.413]], "species": ["B", "B", "B", "B", "B", "B", "B", "B", "B", "B", "B", "B", "B", "B", "B", "B", "B", "B", "B", "B", "B", "B", "B", "B", "B", "B", "Fe", "Fe", "B", "Fe", "Fe", "Fe", "Fe", "Fe", "Fe", "B", "B", "B", "B", "Ge", "Ge", "Ge", "Ge", "Ge", "Ge", "Ge", "Ge", "Ge", "Ge", "Ge", "Ge", "Ge", "Ge", "Ge", "Ge", "Ge", "Ge", "Ge", "Ge", "Ge", "Ge", "Ge", "Ge", "Ge", "Ge", "Ge", "Ge", "Ge", "Ge", "Ge", "Ge", "Ge", "Ge", "Ge", "Ge", "Ge", "Ge", "Ge", "Ge", "Ge", "Ge", "Ge", "Ge", "Ge", "Ge", "Ge", "Ge", "Ge", "Ge", "Ge", "Ge", "Ge", "Ge", "Ge", "Ge", "Ge", "Ge", "Ge", "Ge", "Ge", "Ge", "Ge", "Ge", "Ge", "Ge", "Ge", "Ge", "Ge", "Ge", "Ge", "Ge", "Ge", "Ge", "Ge", "Ge", "Ge", "Ge", "Ge", "Ge", "Ge", "Ge", "Ge", "Ge", "B", "B", "B", "B", "Fe", "Fe", "Fe", "Fe", "Fe", "Fe", "B", "Fe", "Fe", "B", "B", "B", "B", "B", "B", "B", "B", "B", "B", "B", "B", "B", "B", "B", "B", "B", "B", "B", "B", "B", "B", "B", "B", "B", "B", "B", "B", "B", "B", "Fe", "Fe", "Fe", "Fe", "Fe", "Fe", "Fe", "Fe", "B", "B", "B", "B", "B", "B", "B", "B", "B", "B", "B", "B", "B", "B", "B", "B", "B", "B", "B", "B", "B", "B", "B", "B", "B", "B", "B", "B", "B", "B", "B", "B", "Fe", "Fe", "Fe", "Fe", "Fe", "Fe", "Fe", "Fe", "B", "B", "B", "B", "B", "B", "B", "B", "B", "B", "B", "B", "B", "B", "B", "B", "B", "B", "B", "B", "B", "B", "B", "B", "B", "B", "B", "B", "B", "B", "B", "B", "Fe", "Fe", "Fe", "Fe", "Fe", "Fe", "Fe", "Fe", "B", "B", "B", "B"], "cartesian_positions_angstrom": [[-4.495, 6.625, -15.112], [-1.461, 6.61, -15.075], [-10.489, 6.608, -15.075], [-7.473, 6.614, -15.105], [-4.504, 1.194, -14.32], [-7.455, 1.19, -14.304], [-10.495, 1.141, -14.222], [-1.45, 1.14, -14.223], [-2.94, 4.203, -14.226], [-8.972, 4.154, -14.177], [-5.982, 4.129, -14.164], [-11.993, 4.134, -14.09], [-2.966, 2.198, -13.992], [-8.966, 2.211, -13.976], [-5.987, 2.218, -13.954], [-11.992, 2.17, -13.85], [-4.525, 5.145, -13.869], [-10.499, 5.172, -13.81], [-7.447, 5.122, -13.845], [-1.439, 5.192, -13.791], [-7.484, 6.692, -13.25], [-4.514, 6.715, -13.243], [-10.465, 6.677, -13.019], [-1.491, 6.685, -12.988], [-3.062, 3.221, -12.565], [-8.841, 3.21, -12.548], [-3.099, 5.272, -12.494], [-8.917, 5.282, -12.488], [-11.978, 3.125, -12.41], [-4.426, 1.691, -12.458], [-1.655, 1.773, -12.437], [-10.303, 1.759, -12.432], [-11.973, 5.23, -12.406], [-5.974, 5.326, -12.431], [-7.605, 1.607, -12.419], [-4.654, 3.77, -12.268], [-2.965, 0.267, -12.199], [-9.017, 0.251, -12.185], [-5.997, 0.366, -12.133], [-11.997, 0.375, -11.329], [-6.385, 3.192, -11.199], [-1.578, 3.845, -11.156], [-10.322, 3.821, -11.155], [-7.594, 6.525, -10.815], [-4.378, 6.65, -10.802], [-12.03, 0.021, -8.772], [-1.952, 3.521, -8.696], [-6.033, 3.452, -8.717], [-10.064, 3.517, -8.686], [-7.995, 6.925, -8.458], [-4.028, 6.945, -8.432], [-10.069, 1.186, -7.841], [-1.947, 1.194, -7.834], [-4.006, 4.579, -7.801], [-12.031, 4.69, -7.787], [-8.027, 4.579, -7.774], [-6.023, 1.207, -7.733], [-6.02, 1.158, -5.325], [-8.027, 4.634, -5.325], [-2.007, 1.158, -5.325], [-4.013, 4.634, -5.325], [-10.033, 1.158, -5.325], [0.0, 4.634, -5.325], [-4.013, 2.317, -4.506], [-6.02, 5.793, -4.506], [0.0, 2.317, -4.506], [-2.007, 5.793, -4.506], [-8.027, 2.317, -4.506], [-10.033, 5.793, -4.506], [-4.013, 2.317, -2.048], [-6.02, 5.793, -2.048], [0.0, 2.317, -2.048], [-2.007, 5.793, -2.048], [-8.027, 2.317, -2.048], [-10.033, 5.793, -2.048], [-2.007, 3.476, -1.229], [-4.013, 6.951, -1.229], [-10.033, 3.476, -1.229], [0.0, 6.951, -1.229], [-6.02, 3.476, -1.229], [-8.027, 6.951, -1.229], [-2.007, 3.476, 1.229], [-4.013, 6.951, 1.229], [-10.033, 3.476, 1.229], [0.0, 6.951, 1.229], [-6.02, 3.476, 1.229], [-8.027, 6.951, 1.229], [0.0, 4.634, 2.048], [-2.007, 1.158, 2.048], [-8.027, 4.634, 2.048], [-10.033, 1.158, 2.048], [-4.013, 4.634, 2.048], [-6.02, 1.158, 2.048], [0.0, 4.634, 4.506], [-2.007, 1.158, 4.506], [-8.027, 4.634, 4.506], [-10.033, 1.158, 4.506], [-4.013, 4.634, 4.506], [-6.02, 1.158, 4.506], [-10.033, 5.793, 5.325], [0.0, 2.317, 5.325], [-6.02, 5.793, 5.325], [-8.027, 2.317, 5.325], [-2.007, 5.793, 5.325], [-4.013, 2.317, 5.325], [-6.032, 5.744, 7.733], [-8.036, 2.37, 7.773], [-12.04, 2.26, 7.788], [-4.014, 2.372, 7.803], [-1.954, 5.758, 7.836], [-10.078, 5.764, 7.84], [-4.038, 0.005, 8.432], [-8.005, 0.024, 8.46], [-10.071, 3.433, 8.685], [-6.044, 3.5, 8.715], [-1.962, 3.43, 8.7], [-12.038, 6.928, 8.776], [-4.396, 0.294, 10.806], [-7.604, 0.436, 10.82], [-10.331, 3.136, 11.155], [-1.587, 3.1, 11.162], [-6.393, 3.77, 11.202], [-12.008, 6.572, 11.335], [-6.012, 6.573, 12.139], [-9.037, 6.703, 12.179], [-2.974, 6.683, 12.199], [-4.661, 3.183, 12.246], [-7.628, 5.351, 12.419], [-5.969, 1.623, 12.433], [-11.97, 1.726, 12.407], [-10.313, 5.196, 12.436], [-1.675, 5.181, 12.438], [-4.432, 5.258, 12.456], [-11.986, 3.83, 12.415], [-8.939, 1.673, 12.492], [-3.131, 1.68, 12.494], [-8.849, 3.742, 12.55], [-3.072, 3.726, 12.567], [-1.503, 0.271, 12.987], [-10.476, 0.274, 13.03], [-7.499, 0.264, 13.25], [-4.526, 0.23, 13.249], [-1.451, 1.761, 13.786], [-7.457, 1.834, 13.842], [-10.508, 1.78, 13.819], [-4.538, 1.802, 13.88], [-12.004, 4.784, 13.854], [-6.003, 4.735, 13.955], [-8.979, 4.74, 13.981], [-2.978, 4.75, 13.996], [-12.006, 2.822, 14.093], [-5.995, 2.822, 14.166], [-8.982, 2.804, 14.179], [-2.956, 2.75, 14.228], [-1.463, 5.812, 14.222], [-10.509, 5.81, 14.225], [-7.472, 5.766, 14.303], [-4.52, 5.753, 14.321], [-7.488, 0.342, 15.105], [-10.5, 0.345, 15.078], [-1.473, 0.344, 15.074], [-4.509, 0.323, 15.115], [-2.986, 3.792, 15.541], [-12.006, 3.812, 15.465], [-8.993, 3.799, 15.539], [-5.996, 3.812, 15.505], [-2.969, 5.779, 15.808], [-12.007, 5.794, 15.762], [-9.01, 5.781, 15.816], [-6.001, 5.777, 15.831], [-4.505, 2.283, 15.814], [-1.462, 2.291, 15.765], [-10.504, 2.299, 15.781], [-7.491, 2.29, 15.82], [-2.979, 0.809, 16.006], [-12.003, 0.815, 15.994], [-8.997, 0.808, 16.013], [-5.998, 0.8, 16.042], [-4.492, 4.254, 16.5], [-1.466, 4.257, 16.471], [-10.51, 4.259, 16.477], [-7.496, 4.256, 16.507], [-4.479, 5.757, 17.291], [-1.463, 5.759, 17.275], [-10.509, 5.758, 17.284], [-7.503, 5.756, 17.305], [-2.982, 1.812, 17.377], [-12.005, 1.813, 17.373], [-9.003, 1.813, 17.387], [-5.997, 1.814, 17.402], [-2.975, 6.769, 17.613], [-12.008, 6.774, 17.601], [-9.007, 6.772, 17.621], [-5.996, 6.762, 17.635], [-4.49, 2.821, 17.712], [-1.467, 2.823, 17.68], [-10.505, 2.827, 17.69], [-7.499, 2.823, 17.715], [-4.488, 4.321, 18.5], [-1.469, 4.32, 18.484], [-10.51, 4.322, 18.496], [-7.503, 4.32, 18.511], [-2.978, 0.824, 18.967], [-12.004, 0.826, 18.966], [-9.004, 0.826, 18.977], [-5.997, 0.823, 18.984], [-2.976, 2.806, 19.191], [-12.006, 2.805, 19.201], [-9.008, 2.806, 19.212], [-5.999, 2.805, 19.216], [-4.486, 6.279, 19.204], [-1.467, 6.28, 19.192], [-10.505, 6.28, 19.209], [-7.505, 6.279, 19.223], [-2.974, 4.786, 19.429], [-12.007, 4.784, 19.441], [-9.004, 4.783, 19.452], [-5.992, 4.784, 19.448], [-4.487, 1.29, 19.912], [-1.472, 1.29, 19.907], [-10.503, 1.291, 19.925], [-7.504, 1.289, 19.93], [-4.48, 2.789, 20.7], [-1.473, 2.789, 20.7], [-10.502, 2.786, 20.731], [-7.499, 2.785, 20.729], [-2.982, 5.801, 20.779], [-12.006, 5.791, 20.797], [-9.003, 5.791, 20.816], [-5.998, 5.794, 20.8], [-2.98, 3.797, 21.012], [-12.012, 3.801, 21.031], [-9.002, 3.799, 21.044], [-5.992, 3.797, 21.036], [-4.493, 6.806, 21.116], [-1.468, 6.805, 21.112], [-10.498, 6.803, 21.132], [-7.504, 6.805, 21.138], [-4.484, 1.357, 21.911], [-1.481, 1.357, 21.912], [-10.501, 1.353, 21.941], [-7.505, 1.353, 21.944], [-2.987, 4.808, 22.372], [-12.011, 4.8, 22.406], [-8.997, 4.794, 22.422], [-5.99, 4.802, 22.405], [-2.984, 6.786, 22.578], [-12.001, 6.783, 22.6], [-9.002, 6.77, 22.649], [-6.002, 6.784, 22.598], [-4.48, 3.32, 22.594], [-1.491, 3.325, 22.598], [-10.495, 3.317, 22.645], [-7.498, 3.311, 22.638], [-2.983, 1.798, 22.909], [-12.016, 1.816, 22.875], [-8.999, 1.798, 22.952], [-5.983, 1.812, 22.877]]}, "structure_relaxed_in_r2scan": {"lattice_angstrom": [[0.0, 6.951, 0.0], [-12.04, 0.0, 0.0], [3.008, -1.401, 38.373]], "species": ["B", "B", "B", "B", "B", "B", "B", "B", "B", "B", "B", "B", "B", "B", "B", "B", "B", "B", "B", "B", "B", "B", "B", "B", "B", "B", "Fe", "Fe", "B", "Fe", "Fe", "Fe", "Fe", "Fe", "Fe", "B", "B", "B", "B", "Ge", "Ge", "Ge", "Ge", "Ge", "Ge", "Ge", "Ge", "Ge", "Ge", "Ge", "Ge", "Ge", "Ge", "Ge", "Ge", "Ge", "Ge", "Ge", "Ge", "Ge", "Ge", "Ge", "Ge", "Ge", "Ge", "Ge", "Ge", "Ge", "Ge", "Ge", "Ge", "Ge", "Ge", "Ge", "Ge", "Ge", "Ge", "Ge", "Ge", "Ge", "Ge", "Ge", "Ge", "Ge", "Ge", "Ge", "Ge", "Ge", "Ge", "Ge", "Ge", "Ge", "Ge", "Ge", "Ge", "Ge", "Ge", "Ge", "Ge", "Ge", "Ge", "Ge", "Ge", "Ge", "Ge", "Ge", "Ge", "Ge", "Ge", "Ge", "Ge", "Ge", "Ge", "Ge", "Ge", "Ge", "Ge", "Ge", "Ge", "Ge", "Ge", "Ge", "Ge", "B", "B", "B", "B", "Fe", "Fe", "Fe", "Fe", "Fe", "Fe", "B", "Fe", "Fe", "B", "B", "B", "B", "B", "B", "B", "B", "B", "B", "B", "B", "B", "B", "B", "B", "B", "B", "B", "B", "B", "B", "B", "B", "B", "B", "B", "B", "B", "B", "Fe", "Fe", "Fe", "Fe", "Fe", "Fe", "Fe", "Fe", "B", "B", "B", "B", "B", "B", "B", "B", "B", "B", "B", "B", "B", "B", "B", "B", "B", "B", "B", "B", "B", "B", "B", "B", "B", "B", "B", "B", "B", "B", "B", "B", "Fe", "Fe", "Fe", "Fe", "Fe", "Fe", "Fe", "Fe", "B", "B", "B", "B", "B", "B", "B", "B", "B", "B", "B", "B", "B", "B", "B", "B", "B", "B", "B", "B", "B", "B", "B", "B", "B", "B", "B", "B", "B", "B", "B", "B", "Fe", "Fe", "Fe", "Fe", "Fe", "Fe", "Fe", "Fe", "B", "B", "B", "B"], "cartesian_positions_angstrom": [[-4.5, 6.709, -15.128], [-1.47, 6.659, -15.069], [-10.498, 6.662, -15.076], [-7.481, 6.677, -15.109], [-4.51, 1.261, -14.294], [-7.476, 1.23, -14.278], [-10.502, 1.172, -14.209], [-1.467, 1.153, -14.185], [-2.961, 4.265, -14.203], [-8.99, 4.208, -14.169], [-6.003, 4.227, -14.178], [-12.004, 4.17, -14.067], [-2.972, 2.258, -13.963], [-8.991, 2.248, -13.964], [-6.003, 2.249, -13.912], [-12.006, 2.209, -13.842], [-4.531, 5.232, -13.894], [-10.511, 5.213, -13.807], [-7.458, 5.17, -13.821], [-1.446, 5.233, -13.745], [-7.494, 6.732, -13.21], [-4.522, 6.789, -13.211], [-10.486, 6.717, -13.027], [-1.47, 6.697, -12.898], [-3.044, 3.271, -12.504], [-8.881, 3.232, -12.522], [-3.193, 5.304, -12.458], [-8.94, 5.307, -12.484], [-11.978, 3.115, -12.334], [-4.387, 1.735, -12.437], [-1.683, 1.792, -12.423], [-10.308, 1.772, -12.433], [-11.918, 5.213, -12.405], [-5.924, 5.378, -12.403], [-7.656, 1.628, -12.428], [-4.607, 3.804, -12.061], [-2.95, 0.307, -12.159], [-9.041, 0.28, -12.164], [-6.006, 0.458, -12.121], [-11.985, 0.378, -11.268], [-6.359, 3.136, -11.188], [-1.562, 3.898, -11.104], [-10.315, 3.832, -11.082], [-7.631, 6.536, -10.788], [-4.387, 6.708, -10.766], [-12.038, 0.041, -8.764], [-1.958, 3.536, -8.678], [-6.045, 3.457, -8.706], [-10.068, 3.529, -8.646], [-7.997, 6.939, -8.429], [-4.034, 6.947, -8.394], [-10.076, 1.188, -7.831], [-1.952, 1.201, -7.83], [-4.017, 4.574, -7.798], [-12.039, 4.702, -7.779], [-8.031, 4.587, -7.766], [-6.025, 1.205, -7.726], [-6.02, 1.158, -5.325], [-8.027, 4.634, -5.325], [-2.007, 1.158, -5.325], [-4.013, 4.634, -5.325], [-10.033, 1.158, -5.325], [0.0, 4.634, -5.325], [-4.013, 2.317, -4.506], [-6.02, 5.793, -4.506], [0.0, 2.317, -4.506], [-2.007, 5.793, -4.506], [-8.027, 2.317, -4.506], [-10.033, 5.793, -4.506], [-4.013, 2.317, -2.048], [-6.02, 5.793, -2.048], [0.0, 2.317, -2.048], [-2.007, 5.793, -2.048], [-8.027, 2.317, -2.048], [-10.033, 5.793, -2.048], [-2.007, 3.476, -1.229], [-4.013, 6.951, -1.229], [-10.033, 3.476, -1.229], [0.0, 6.951, -1.229], [-6.02, 3.476, -1.229], [-8.027, 6.951, -1.229], [-2.007, 3.476, 1.229], [-4.013, 6.951, 1.229], [-10.033, 3.476, 1.229], [0.0, 6.951, 1.229], [-6.02, 3.476, 1.229], [-8.027, 6.951, 1.229], [0.0, 4.634, 2.048], [-2.007, 1.158, 2.048], [-8.027, 4.634, 2.048], [-10.033, 1.158, 2.048], [-4.013, 4.634, 2.048], [-6.02, 1.158, 2.048], [0.0, 4.634, 4.506], [-2.007, 1.158, 4.506], [-8.027, 4.634, 4.506], [-10.033, 1.158, 4.506], [-4.013, 4.634, 4.506], [-6.02, 1.158, 4.506], [-10.033, 5.793, 5.325], [0.0, 2.317, 5.325], [-6.02, 5.793, 5.325], [-8.027, 2.317, 5.325], [-2.007, 5.793, 5.325], [-4.013, 2.317, 5.325], [-6.027, 5.754, 7.726], [-8.031, 2.372, 7.766], [-12.04, 2.258, 7.78], [-4.017, 2.384, 7.799], [-1.954, 5.757, 7.83], [-10.077, 5.771, 7.831], [-4.035, 0.012, 8.392], [-7.999, 0.02, 8.428], [-10.068, 3.431, 8.643], [-6.046, 3.504, 8.704], [-1.959, 3.423, 8.678], [-12.04, 6.92, 8.761], [-4.393, 0.259, 10.763], [-7.634, 0.43, 10.787], [-10.316, 3.137, 11.082], [-1.562, 3.064, 11.106], [-6.362, 3.836, 11.186], [-11.983, 6.593, 11.265], [-6.009, 6.506, 12.123], [-9.045, 6.69, 12.164], [-2.953, 6.661, 12.158], [-4.609, 3.167, 12.056], [-7.661, 5.341, 12.43], [-5.922, 1.59, 12.401], [-11.907, 1.758, 12.403], [-10.311, 5.198, 12.434], [-1.683, 5.176, 12.422], [-4.388, 5.233, 12.436], [-11.979, 3.853, 12.335], [-8.946, 1.663, 12.485], [-3.206, 1.664, 12.453], [-8.884, 3.738, 12.523], [-3.044, 3.696, 12.502], [-1.47, 0.276, 12.881], [-10.486, 0.253, 13.034], [-7.498, 0.238, 13.21], [-4.526, 0.178, 13.21], [-1.446, 1.732, 13.743], [-7.462, 1.798, 13.822], [-10.51, 1.757, 13.814], [-4.534, 1.734, 13.895], [-12.007, 4.762, 13.842], [-6.008, 4.719, 13.91], [-8.994, 4.721, 13.966], [-2.973, 4.712, 13.959], [-12.007, 2.799, 14.067], [-6.006, 2.742, 14.178], [-8.992, 2.763, 14.171], [-2.963, 2.702, 14.201], [-1.468, 5.819, 14.182], [-10.502, 5.797, 14.211], [-7.48, 5.74, 14.278], [-4.514, 5.706, 14.292], [-7.486, 0.293, 15.11], [-10.498, 0.309, 15.078], [-1.47, 0.31, 15.07], [-4.504, 0.258, 15.127], [-2.991, 3.756, 15.494], [-12.007, 3.787, 15.415], [-8.986, 3.768, 15.505], [-5.998, 3.777, 15.465], [-2.977, 5.74, 15.8], [-12.009, 5.768, 15.766], [-8.995, 5.745, 15.823], [-5.996, 5.732, 15.83], [-4.5, 2.24, 15.815], [-1.477, 2.248, 15.77], [-10.49, 2.26, 15.799], [-7.49, 2.247, 15.821], [-2.977, 0.766, 15.993], [-12.002, 0.788, 15.973], [-8.997, 0.77, 16.003], [-6.001, 0.756, 16.034], [-4.49, 4.22, 16.445], [-1.458, 4.228, 16.402], [-10.515, 4.233, 16.415], [-7.495, 4.222, 16.454], [-4.485, 5.704, 17.275], [-1.463, 5.711, 17.253], [-10.511, 5.712, 17.266], [-7.5, 5.704, 17.291], [-2.977, 1.811, 17.342], [-12.003, 1.815, 17.338], [-9.001, 1.812, 17.358], [-5.996, 1.81, 17.368], [-2.974, 6.704, 17.604], [-12.006, 6.716, 17.591], [-9.003, 6.709, 17.618], [-5.995, 6.698, 17.631], [-4.489, 2.814, 17.683], [-1.467, 2.827, 17.649], [-10.506, 2.832, 17.668], [-7.496, 2.818, 17.689], [-4.487, 4.288, 18.517], [-1.464, 4.292, 18.504], [-10.507, 4.296, 18.522], [-7.499, 4.287, 18.533], [-2.976, 0.81, 18.917], [-12.005, 0.814, 18.914], [-9.001, 0.811, 18.931], [-5.994, 0.805, 18.942], [-2.975, 2.787, 19.17], [-12.008, 2.787, 19.184], [-9.004, 2.787, 19.195], [-5.991, 2.779, 19.197], [-4.482, 6.26, 19.181], [-1.47, 6.261, 19.172], [-10.506, 6.264, 19.191], [-7.498, 6.258, 19.202], [-2.974, 4.762, 19.428], [-12.007, 4.762, 19.446], [-9.004, 4.759, 19.462], [-5.991, 4.756, 19.453], [-4.482, 1.28, 19.851], [-1.47, 1.282, 19.842], [-10.501, 1.281, 19.859], [-7.504, 1.274, 19.867], [-4.48, 2.752, 20.689], [-1.475, 2.754, 20.683], [-10.502, 2.744, 20.719], [-7.5, 2.74, 20.713], [-2.978, 5.82, 20.74], [-12.005, 5.818, 20.761], [-9.002, 5.807, 20.785], [-5.992, 5.81, 20.764], [-2.979, 3.759, 21.003], [-12.008, 3.761, 21.021], [-9.001, 3.756, 21.038], [-5.99, 3.756, 21.025], [-4.486, 6.814, 21.09], [-1.472, 6.817, 21.086], [-10.497, 6.814, 21.112], [-7.504, 6.808, 21.119], [-4.481, 1.347, 21.921], [-1.477, 1.348, 21.923], [-10.492, 1.342, 21.968], [-7.508, 1.338, 21.963], [-2.987, 4.812, 22.339], [-12.007, 4.803, 22.375], [-8.996, 4.782, 22.402], [-5.986, 4.799, 22.377], [-2.98, 6.787, 22.542], [-12.009, 6.779, 22.568], [-9.004, 6.753, 22.61], [-5.983, 6.776, 22.554], [-4.475, 3.322, 22.555], [-1.487, 3.328, 22.553], [-10.51, 3.32, 22.599], [-7.483, 3.311, 22.58], [-2.984, 1.792, 22.908], [-12.021, 1.813, 22.876], [-9.0, 1.783, 22.958], [-5.975, 1.803, 22.87]]}}, {"contact_face": "(110)", "contact_strains_percent": [0.4, 0.4], "area_angstrom2": 83.7, "formula": "B134Fe42Ge84", "electron_barrier_eV": 0.74, "hole_barrier_eV": -0.09, "interface_energy_J_per_m2": 1.51, "k_mesh": [4, 2, 1], "largest_force_eV_per_angstrom": 0.3, "relaxation_settled": true, "thickest_mixed_layer_angstrom": 0.1, "contact_atoms": 176, "contact_atoms_over_3.6_angstrom_from_the_semiconductors": 111, "structure_from_the_learned_potential": {"lattice_angstrom": [[0.0, 6.951, 0.0], [-12.04, 0.0, 0.0], [1.115, 1.41, 38.449]], "species": ["B", "B", "B", "B", "B", "B", "B", "B", "B", "B", "B", "B", "B", "B", "B", "B", "B", "B", "B", "B", "B", "B", "B", "B", "B", "B", "B", "Fe", "Fe", "Fe", "B", "Fe", "Fe", "Fe", "Fe", "Fe", "B", "B", "B", "B", "Fe", "Ge", "Ge", "Ge", "Fe", "Ge", "Ge", "Ge", "Ge", "Ge", "Ge", "Ge", "Ge", "Ge", "Ge", "Ge", "Ge", "Ge", "Ge", "Ge", "Ge", "Ge", "Ge", "Ge", "Ge", "Ge", "Ge", "Ge", "Ge", "Ge", "Ge", "Ge", "Ge", "Ge", "Ge", "Ge", "Ge", "Ge", "Ge", "Ge", "Ge", "Ge", "Ge", "Ge", "Ge", "Ge", "Ge", "Ge", "Ge", "Ge", "Ge", "Ge", "Ge", "Ge", "Ge", "Ge", "Ge", "Ge", "Ge", "Ge", "Ge", "Ge", "Ge", "Ge", "Ge", "Ge", "Ge", "Ge", "Ge", "Ge", "Ge", "Ge", "Ge", "Ge", "Ge", "Ge", "Ge", "Ge", "Ge", "Ge", "Ge", "Ge", "Ge", "Ge", "Ge", "Ge", "B", "B", "B", "Fe", "Fe", "Fe", "Fe", "Fe", "B", "Fe", "Fe", "Fe", "B", "B", "B", "B", "B", "B", "B", "B", "B", "B", "B", "B", "B", "B", "B", "B", "B", "B", "B", "B", "B", "B", "B", "B", "B", "B", "B", "B", "B", "B", "Fe", "Fe", "Fe", "Fe", "Fe", "Fe", "Fe", "Fe", "B", "B", "B", "B", "B", "B", "B", "B", "B", "B", "B", "B", "B", "B", "B", "B", "B", "B", "B", "B", "B", "B", "B", "B", "B", "B", "B", "B", "B", "B", "B", "B", "Fe", "Fe", "Fe", "Fe", "Fe", "Fe", "Fe", "Fe", "B", "B", "B", "B", "B", "B", "B", "B", "B", "B", "B", "B", "B", "B", "B", "B", "B", "B", "B", "B", "B", "B", "B", "B", "B", "B", "B", "B", "B", "B", "B", "B", "Fe", "Fe", "Fe", "Fe", "Fe", "Fe", "Fe", "Fe", "B", "B", "B", "B"], "cartesian_positions_angstrom": [[-5.783, 3.663, -15.242], [-8.789, 3.674, -15.249], [-2.765, 3.677, -15.215], [-11.792, 3.674, -15.21], [-8.789, 2.166, -14.441], [-2.769, 2.181, -14.399], [-5.784, 2.197, -14.378], [-11.777, 2.179, -14.377], [-4.305, 6.114, -14.322], [-10.285, 6.14, -14.304], [-7.279, 6.141, -14.3], [-1.239, 6.15, -14.282], [-4.294, 1.118, -14.094], [-10.28, 1.113, -14.076], [-7.269, 1.15, -14.051], [-1.256, 1.14, -14.026], [-8.78, 5.136, -14.023], [-2.767, 5.14, -13.982], [-5.804, 5.08, -13.975], [-11.771, 5.117, -13.965], [-8.785, 3.596, -13.364], [-2.768, 3.604, -13.214], [-11.782, 3.613, -13.147], [-5.796, 3.6, -13.106], [-4.296, 0.092, -12.68], [-1.25, 0.163, -12.61], [-7.4, 0.187, -12.619], [-4.282, 5.04, -12.633], [-7.332, 4.981, -12.636], [-10.223, 5.012, -12.628], [-10.106, 0.131, -12.571], [-1.258, 5.073, -12.613], [-2.896, 1.572, -12.601], [-8.868, 1.727, -12.572], [-11.659, 1.62, -12.539], [-5.692, 1.609, -12.532], [-10.294, 3.111, -12.293], [-7.319, 3.059, -12.27], [-1.231, 3.13, -12.27], [-4.27, 3.134, -12.252], [-8.649, 6.464, -11.27], [-11.633, 6.426, -11.203], [-5.96, 6.501, -11.138], [-2.847, 6.207, -11.104], [-2.724, 3.59, -11.022], [-8.892, 3.92, -10.855], [-1.218, 1.779, -10.678], [-4.746, 2.31, -10.377], [-8.058, -0.008, -8.936], [-4.061, 0.09, -8.829], [-2.072, 3.555, -8.704], [0.01, 6.936, -8.694], [-9.916, 3.48, -8.585], [-6.005, 3.461, -8.533], [-9.985, 1.125, -7.853], [-2.05, 1.2, -7.795], [0.014, 4.604, -7.837], [-4.042, 4.722, -7.77], [-7.991, 4.735, -7.77], [-6.13, 1.127, -7.762], [-6.02, 1.158, -5.325], [-8.027, 4.634, -5.325], [-2.007, 1.158, -5.325], [-4.013, 4.634, -5.325], [-10.033, 1.158, -5.325], [0.0, 4.634, -5.325], [-4.013, 2.317, -4.506], [-6.02, 5.793, -4.506], [0.0, 2.317, -4.506], [-2.007, 5.793, -4.506], [-8.027, 2.317, -4.506], [-10.033, 5.793, -4.506], [-4.013, 2.317, -2.048], [-6.02, 5.793, -2.048], [0.0, 2.317, -2.048], [-2.007, 5.793, -2.048], [-8.027, 2.317, -2.048], [-10.033, 5.793, -2.048], [-2.007, 3.476, -1.229], [-4.013, 6.951, -1.229], [-10.033, 3.476, -1.229], [0.0, 6.951, -1.229], [-6.02, 3.476, -1.229], [-8.027, 6.951, -1.229], [-2.007, 3.476, 1.229], [-4.013, 6.951, 1.229], [-10.033, 3.476, 1.229], [0.0, 6.951, 1.229], [-6.02, 3.476, 1.229], [-8.027, 6.951, 1.229], [0.0, 4.634, 2.048], [-2.007, 1.158, 2.048], [-8.027, 4.634, 2.048], [-10.033, 1.158, 2.048], [-4.013, 4.634, 2.048], [-6.02, 1.158, 2.048], [0.0, 4.634, 4.506], [-2.007, 1.158, 4.506], [-8.027, 4.634, 4.506], [-10.033, 1.158, 4.506], [-4.013, 4.634, 4.506], [-6.02, 1.158, 4.506], [-10.033, 5.793, 5.325], [0.0, 2.317, 5.325], [-6.02, 5.793, 5.325], [-8.027, 2.317, 5.325], [-2.007, 5.793, 5.325], [-4.013, 2.317, 5.325], [-6.052, 5.783, 7.777], [-4.066, 2.303, 7.782], [-11.961, 2.269, 7.783], [-2.057, 5.808, 7.789], [-7.996, 2.342, 7.781], [-10.054, 5.773, 7.835], [-1.981, 3.425, 8.401], [-8.028, 0.033, 8.595], [-4.092, 6.957, 8.651], [-0.058, 6.903, 8.672], [-6.026, 3.512, 8.706], [-9.967, 3.47, 8.708], [-1.658, 2.949, 10.744], [-7.782, 0.286, 11.034], [-4.467, 0.289, 11.088], [-0.571, 6.704, 11.116], [-9.355, 3.695, 11.186], [-6.12, 3.789, 11.238], [-0.161, 3.701, 12.075], [-3.125, 3.674, 12.082], [-10.872, 0.313, 12.209], [-7.835, 5.179, 12.287], [-6.154, 1.681, 12.305], [-4.42, 5.171, 12.337], [-1.663, 5.046, 12.37], [-0.228, 1.764, 12.387], [-6.159, 6.515, 12.302], [-9.249, 1.687, 12.378], [-3.041, 1.751, 12.409], [-10.842, 5.228, 12.408], [-9.304, 6.606, 12.428], [-2.967, 6.635, 12.467], [-4.598, 3.139, 12.912], [-7.687, 3.148, 12.906], [-10.765, 3.165, 12.976], [-1.655, 3.164, 13.204], [-7.671, 1.651, 13.688], [-10.715, 1.63, 13.735], [-4.662, 1.637, 13.71], [-1.617, 1.588, 13.805], [-6.163, 5.57, 13.748], [-9.206, 5.578, 13.851], [-3.114, 5.629, 13.892], [-0.175, 5.638, 13.926], [-6.164, 0.595, 13.99], [-3.135, 0.619, 14.1], [-7.69, 4.53, 14.068], [-0.141, 0.612, 14.128], [-9.158, 0.661, 14.115], [-4.657, 4.553, 14.12], [-10.719, 4.563, 14.185], [-1.627, 4.599, 14.259], [-10.701, 3.072, 15.004], [-4.656, 3.068, 14.979], [-7.669, 3.067, 14.966], [-1.647, 3.078, 15.048], [-6.166, 6.547, 15.354], [-9.186, 6.552, 15.407], [-0.152, 6.555, 15.438], [-3.148, 6.566, 15.455], [-4.662, 1.113, 15.681], [-7.66, 1.114, 15.667], [-10.687, 1.136, 15.717], [-1.658, 1.128, 15.762], [-6.168, 4.567, 15.657], [-9.175, 4.565, 15.694], [-0.138, 4.574, 15.755], [-3.178, 4.588, 15.732], [-6.167, 2.594, 15.886], [-9.173, 2.593, 15.9], [-0.145, 2.604, 15.956], [-3.164, 2.608, 15.934], [-4.673, 6.104, 16.377], [-7.67, 6.1, 16.36], [-10.682, 6.106, 16.404], [-1.653, 6.108, 16.433], [-4.679, 4.607, 17.186], [-7.668, 4.602, 17.168], [-10.668, 4.603, 17.204], [-1.657, 4.603, 17.214], [-6.17, 1.597, 17.268], [-9.178, 1.599, 17.281], [-0.15, 1.595, 17.316], [-3.165, 1.597, 17.302], [-6.172, 3.589, 17.496], [-9.171, 3.589, 17.512], [-0.144, 3.599, 17.55], [-3.171, 3.597, 17.535], [-4.667, 0.583, 17.592], [-7.67, 0.582, 17.579], [-10.681, 0.586, 17.612], [-1.654, 0.59, 17.644], [-4.672, 6.039, 18.396], [-7.671, 6.037, 18.384], [-10.677, 6.039, 18.408], [-1.654, 6.037, 18.422], [-6.167, 2.58, 18.858], [-9.175, 2.582, 18.867], [-0.146, 2.583, 18.89], [-3.16, 2.584, 18.884], [-4.67, 4.079, 19.107], [-7.667, 4.078, 19.095], [-10.676, 4.079, 19.122], [-1.654, 4.077, 19.133], [-6.171, 0.601, 19.099], [-9.174, 0.602, 19.106], [-0.143, 0.602, 19.13], [-3.169, 0.602, 19.121], [-6.171, 5.574, 19.335], [-9.17, 5.574, 19.34], [-0.143, 5.574, 19.358], [-3.164, 5.573, 19.349], [-4.669, 2.117, 19.821], [-7.672, 2.12, 19.809], [-10.682, 2.118, 19.827], [-1.654, 2.12, 19.835], [-4.67, 0.619, 20.618], [-7.67, 0.624, 20.602], [-10.677, 0.623, 20.625], [-1.652, 0.622, 20.626], [-6.172, 4.561, 20.693], [-9.18, 4.565, 20.697], [-0.149, 4.562, 20.718], [-3.16, 4.564, 20.706], [-6.173, 6.562, 20.922], [-9.175, 6.565, 20.928], [-0.146, 6.562, 20.946], [-3.161, 6.562, 20.938], [-4.662, 3.557, 21.026], [-7.672, 3.553, 21.021], [-10.683, 3.554, 21.035], [-1.652, 3.555, 21.049], [-4.669, 2.051, 21.822], [-7.672, 2.055, 21.82], [-10.678, 2.053, 21.836], [-1.654, 2.053, 21.846], [-6.171, 5.551, 22.283], [-9.178, 5.556, 22.291], [-0.141, 5.558, 22.314], [-3.156, 5.556, 22.301], [-4.674, 0.08, 22.526], [-7.666, 0.099, 22.5], [-10.678, 0.089, 22.528], [-1.65, 0.089, 22.531], [-6.164, 3.574, 22.52], [-9.184, 3.578, 22.509], [-0.139, 3.581, 22.551], [-3.17, 3.582, 22.526], [-6.164, 1.6, 22.794], [-9.173, 1.603, 22.801], [-0.14, 1.604, 22.814], [-3.171, 1.595, 22.791]]}, "structure_relaxed_in_r2scan": {"lattice_angstrom": [[0.0, 6.951, 0.0], [-12.04, 0.0, 0.0], [1.086, 1.416, 38.475]], "species": ["B", "B", "B", "B", "B", "B", "B", "B", "B", "B", "B", "B", "B", "B", "B", "B", "B", "B", "B", "B", "B", "B", "B", "B", "B", "B", "B", "Fe", "Fe", "Fe", "B", "Fe", "Fe", "Fe", "Fe", "Fe", "B", "B", "B", "B", "Fe", "Ge", "Ge", "Ge", "Fe", "Ge", "Ge", "Ge", "Ge", "Ge", "Ge", "Ge", "Ge", "Ge", "Ge", "Ge", "Ge", "Ge", "Ge", "Ge", "Ge", "Ge", "Ge", "Ge", "Ge", "Ge", "Ge", "Ge", "Ge", "Ge", "Ge", "Ge", "Ge", "Ge", "Ge", "Ge", "Ge", "Ge", "Ge", "Ge", "Ge", "Ge", "Ge", "Ge", "Ge", "Ge", "Ge", "Ge", "Ge", "Ge", "Ge", "Ge", "Ge", "Ge", "Ge", "Ge", "Ge", "Ge", "Ge", "Ge", "Ge", "Ge", "Ge", "Ge", "Ge", "Ge", "Ge", "Ge", "Ge", "Ge", "Ge", "Ge", "Ge", "Ge", "Ge", "Ge", "Ge", "Ge", "Ge", "Ge", "Ge", "Ge", "Ge", "Ge", "Ge", "Ge", "B", "B", "B", "Fe", "Fe", "Fe", "Fe", "Fe", "B", "Fe", "Fe", "Fe", "B", "B", "B", "B", "B", "B", "B", "B", "B", "B", "B", "B", "B", "B", "B", "B", "B", "B", "B", "B", "B", "B", "B", "B", "B", "B", "B", "B", "B", "B", "Fe", "Fe", "Fe", "Fe", "Fe", "Fe", "Fe", "Fe", "B", "B", "B", "B", "B", "B", "B", "B", "B", "B", "B", "B", "B", "B", "B", "B", "B", "B", "B", "B", "B", "B", "B", "B", "B", "B", "B", "B", "B", "B", "B", "B", "Fe", "Fe", "Fe", "Fe", "Fe", "Fe", "Fe", "Fe", "B", "B", "B", "B", "B", "B", "B", "B", "B", "B", "B", "B", "B", "B", "B", "B", "B", "B", "B", "B", "B", "B", "B", "B", "B", "B", "B", "B", "B", "B", "B", "B", "Fe", "Fe", "Fe", "Fe", "Fe", "Fe", "Fe", "Fe", "B", "B", "B", "B"], "cartesian_positions_angstrom": [[-5.758, 3.65, -15.254], [-8.76, 3.636, -15.29], [-2.734, 3.646, -15.264], [-11.763, 3.643, -15.261], [-8.768, 2.147, -14.46], [-2.732, 2.179, -14.408], [-5.754, 2.2, -14.381], [-11.749, 2.166, -14.413], [-4.268, 6.076, -14.329], [-10.267, 6.106, -14.35], [-7.247, 6.104, -14.302], [-1.21, 6.115, -14.308], [-4.254, 1.108, -14.106], [-10.263, 1.082, -14.116], [-7.238, 1.12, -14.045], [-1.22, 1.126, -14.059], [-8.759, 5.109, -14.049], [-2.726, 5.104, -14.002], [-5.788, 5.073, -13.942], [-11.744, 5.083, -14.006], [-8.779, 3.567, -13.383], [-2.712, 3.586, -13.222], [-11.759, 3.582, -13.174], [-5.779, 3.589, -13.083], [-4.257, 0.079, -12.673], [-1.181, 0.157, -12.624], [-7.354, 0.357, -12.462], [-4.211, 5.026, -12.647], [-7.387, 4.972, -12.629], [-10.208, 4.978, -12.681], [-10.083, 0.102, -12.606], [-1.196, 5.058, -12.641], [-2.863, 1.587, -12.617], [-8.922, 1.707, -12.621], [-11.63, 1.597, -12.606], [-5.597, 1.61, -12.568], [-10.282, 3.093, -12.306], [-7.311, 3.0, -12.289], [-1.187, 3.12, -12.252], [-4.239, 3.123, -12.233], [-8.647, 6.434, -11.3], [-11.535, 6.425, -11.156], [-5.937, 6.497, -11.09], [-2.765, 6.239, -11.136], [-2.698, 3.604, -11.016], [-8.898, 3.888, -10.854], [-1.198, 1.742, -10.695], [-4.743, 2.317, -10.349], [-8.096, 0.018, -8.96], [-4.097, 0.13, -8.756], [-2.1, 3.559, -8.682], [-0.006, 6.987, -8.651], [-9.934, 3.517, -8.579], [-6.024, 3.484, -8.527], [-9.994, 1.172, -7.834], [-2.072, 1.227, -7.765], [-0.02, 4.625, -7.847], [-4.059, 4.733, -7.77], [-8.003, 4.767, -7.775], [-6.167, 1.154, -7.75], [-6.02, 1.158, -5.325], [-8.027, 4.634, -5.325], [-2.007, 1.158, -5.325], [-4.013, 4.634, -5.325], [-10.033, 1.158, -5.325], [0.0, 4.634, -5.325], [-4.013, 2.317, -4.506], [-6.02, 5.793, -4.506], [0.0, 2.317, -4.506], [-2.007, 5.793, -4.506], [-8.027, 2.317, -4.506], [-10.033, 5.793, -4.506], [-4.013, 2.317, -2.048], [-6.02, 5.793, -2.048], [0.0, 2.317, -2.048], [-2.007, 5.793, -2.048], [-8.027, 2.317, -2.048], [-10.033, 5.793, -2.048], [-2.007, 3.476, -1.229], [-4.013, 6.951, -1.229], [-10.033, 3.476, -1.229], [0.0, 6.951, -1.229], [-6.02, 3.476, -1.229], [-8.027, 6.951, -1.229], [-2.007, 3.476, 1.229], [-4.013, 6.951, 1.229], [-10.033, 3.476, 1.229], [0.0, 6.951, 1.229], [-6.02, 3.476, 1.229], [-8.027, 6.951, 1.229], [0.0, 4.634, 2.048], [-2.007, 1.158, 2.048], [-8.027, 4.634, 2.048], [-10.033, 1.158, 2.048], [-4.013, 4.634, 2.048], [-6.02, 1.158, 2.048], [0.0, 4.634, 4.506], [-2.007, 1.158, 4.506], [-8.027, 4.634, 4.506], [-10.033, 1.158, 4.506], [-4.013, 4.634, 4.506], [-6.02, 1.158, 4.506], [-10.033, 5.793, 5.325], [0.0, 2.317, 5.325], [-6.02, 5.793, 5.325], [-8.027, 2.317, 5.325], [-2.007, 5.793, 5.325], [-4.013, 2.317, 5.325], [-6.046, 5.783, 7.769], [-4.052, 2.309, 7.784], [-11.95, 2.28, 7.779], [-2.055, 5.81, 7.791], [-7.974, 2.347, 7.775], [-10.048, 5.788, 7.821], [-1.964, 3.425, 8.392], [-8.021, 0.03, 8.567], [-4.09, 6.955, 8.634], [-0.054, 6.908, 8.64], [-6.009, 3.514, 8.708], [-9.956, 3.478, 8.658], [-1.645, 2.924, 10.723], [-7.811, 0.263, 10.982], [-4.471, 0.28, 11.053], [-0.525, 6.631, 11.068], [-9.389, 3.661, 11.101], [-6.128, 3.764, 11.209], [-0.122, 3.695, 12.04], [-3.102, 3.653, 12.092], [-10.845, 0.287, 12.103], [-7.914, 5.14, 12.287], [-6.249, 1.624, 12.323], [-4.39, 5.141, 12.354], [-1.644, 5.023, 12.378], [-0.153, 1.768, 12.394], [-6.166, 6.427, 12.223], [-9.288, 1.663, 12.387], [-2.989, 1.728, 12.422], [-10.834, 5.212, 12.436], [-9.303, 6.59, 12.403], [-2.977, 6.612, 12.426], [-4.615, 3.11, 12.855], [-7.717, 3.14, 12.956], [-10.737, 3.178, 13.025], [-1.628, 3.159, 13.188], [-7.689, 1.633, 13.704], [-10.701, 1.646, 13.78], [-4.676, 1.625, 13.668], [-1.599, 1.595, 13.808], [-6.17, 5.572, 13.754], [-9.217, 5.593, 13.871], [-3.104, 5.624, 13.885], [-0.156, 5.643, 13.93], [-6.176, 0.576, 13.979], [-3.142, 0.624, 14.096], [-7.7, 4.516, 14.07], [-0.134, 0.646, 14.156], [-9.167, 0.664, 14.136], [-4.648, 4.515, 14.104], [-10.709, 4.551, 14.21], [-1.622, 4.591, 14.256], [-10.699, 3.092, 15.053], [-4.663, 3.061, 14.988], [-7.679, 3.073, 14.979], [-1.64, 3.098, 15.068], [-6.17, 6.543, 15.329], [-9.191, 6.555, 15.41], [-0.157, 6.565, 15.438], [-3.14, 6.569, 15.428], [-4.656, 1.125, 15.706], [-7.677, 1.128, 15.719], [-10.692, 1.145, 15.755], [-1.649, 1.145, 15.782], [-6.155, 4.56, 15.674], [-9.189, 4.577, 15.731], [-0.131, 4.593, 15.778], [-3.172, 4.585, 15.741], [-6.171, 2.59, 15.883], [-9.171, 2.604, 15.923], [-0.148, 2.618, 15.981], [-3.165, 2.609, 15.931], [-4.675, 6.101, 16.325], [-7.661, 6.097, 16.325], [-10.679, 6.112, 16.387], [-1.657, 6.112, 16.406], [-4.675, 4.623, 17.19], [-7.661, 4.617, 17.175], [-10.673, 4.626, 17.224], [-1.661, 4.618, 17.216], [-6.167, 1.57, 17.261], [-9.172, 1.574, 17.284], [-0.149, 1.572, 17.315], [-3.166, 1.573, 17.291], [-6.167, 3.615, 17.509], [-9.168, 3.624, 17.538], [-0.148, 3.636, 17.574], [-3.168, 3.624, 17.546], [-4.668, 0.547, 17.581], [-7.666, 0.548, 17.583], [-10.68, 0.562, 17.617], [-1.657, 0.568, 17.638], [-4.668, 6.038, 18.442], [-7.665, 6.035, 18.433], [-10.678, 6.044, 18.458], [-1.659, 6.041, 18.46], [-6.164, 2.566, 18.834], [-9.172, 2.572, 18.853], [-0.148, 2.575, 18.88], [-3.164, 2.572, 18.862], [-4.668, 4.073, 19.114], [-7.665, 4.072, 19.105], [-10.678, 4.076, 19.13], [-1.657, 4.073, 19.137], [-6.164, 0.593, 19.107], [-9.174, 0.597, 19.116], [-0.143, 0.597, 19.136], [-3.168, 0.596, 19.126], [-6.167, 5.57, 19.369], [-9.168, 5.572, 19.37], [-0.149, 5.572, 19.384], [-3.164, 5.572, 19.381], [-4.669, 2.101, 19.784], [-7.664, 2.105, 19.774], [-10.678, 2.106, 19.792], [-1.658, 2.106, 19.801], [-4.668, 0.633, 20.637], [-7.666, 0.634, 20.614], [-10.679, 0.634, 20.628], [-1.657, 0.634, 20.635], [-6.164, 4.514, 20.691], [-9.173, 4.519, 20.684], [-0.149, 4.517, 20.704], [-3.162, 4.521, 20.703], [-6.167, 6.574, 20.943], [-9.172, 6.577, 20.944], [-0.148, 6.574, 20.958], [-3.163, 6.572, 20.958], [-4.665, 3.518, 21.029], [-7.666, 3.518, 21.022], [-10.682, 3.52, 21.032], [-1.656, 3.521, 21.048], [-4.67, 2.037, 21.882], [-7.664, 2.041, 21.866], [-10.68, 2.037, 21.87], [-1.655, 2.039, 21.888], [-6.168, 5.534, 22.294], [-9.176, 5.533, 22.285], [-0.143, 5.535, 22.305], [-3.163, 5.536, 22.313], [-4.668, 0.058, 22.518], [-7.664, 0.069, 22.482], [-10.684, 0.06, 22.494], [-1.652, 0.058, 22.505], [-6.16, 3.561, 22.519], [-9.181, 3.562, 22.485], [-0.138, 3.562, 22.529], [-3.17, 3.562, 22.518], [-6.165, 1.587, 22.855], [-9.17, 1.582, 22.808], [-0.144, 1.583, 22.832], [-3.169, 1.576, 22.829]]}}, {"contact_face": "(100)", "contact_strains_percent": [2.2, 1.1], "area_angstrom2": 97.6, "formula": "B144Fe44Ge108", "electron_barrier_eV": 0.56, "hole_barrier_eV": 0.09, "interface_energy_J_per_m2": 1.19, "k_mesh": [4, 4, 1], "largest_force_eV_per_angstrom": 0.093, "relaxation_settled": true, "thickest_mixed_layer_angstrom": 0.0, "contact_atoms": 188, "contact_atoms_over_3.6_angstrom_from_the_semiconductors": 126, "structure_from_the_learned_potential": {"lattice_angstrom": [[-2.007, 10.427, 0.0], [-8.027, -6.951, 0.0], [-3.481, -6.28, 38.883]], "species": ["B", "B", "B", "B", "B", "B", "Fe", "Fe", "Fe", "Fe", "Fe", "Fe", "B", "B", "B", "B", "B", "B", "B", "B", "B", "B", "B", "B", "B", "B", "B", "B", "B", "B", "B", "B", "B", "B", "B", "B", "Fe", "Fe", "Fe", "Fe", "Fe", "Fe", "Fe", "Ge", "Ge", "Ge", "Ge", "Ge", "Ge", "Ge", "Ge", "Ge", "Ge", "Ge", "Ge", "Ge", "Ge", "Ge", "Ge", "Ge", "Ge", "Ge", "Ge", "Ge", "Ge", "Ge", "Ge", "Ge", "Ge", "Ge", "Ge", "Ge", "Ge", "Ge", "Ge", "Ge", "Ge", "Ge", "Ge", "Ge", "Ge", "Ge", "Ge", "Ge", "Ge", "Ge", "Ge", "Ge", "Ge", "Ge", "Ge", "Ge", "Ge", "Ge", "Ge", "Ge", "Ge", "Ge", "Ge", "Ge", "Ge", "Ge", "Ge", "Ge", "Ge", "Ge", "Ge", "Ge", "Ge", "Ge", "Ge", "Ge", "Ge", "Ge", "Ge", "Ge", "Ge", "Ge", "Ge", "Ge", "Ge", "Ge", "Ge", "Ge", "Ge", "Ge", "Ge", "Ge", "Ge", "Ge", "Ge", "Ge", "Ge", "Ge", "Ge", "Ge", "Ge", "Ge", "Ge", "Ge", "Ge", "Ge", "Ge", "Ge", "Ge", "Ge", "Ge", "Ge", "Ge", "Ge", "Ge", "Fe", "Fe", "Fe", "Fe", "Fe", "Fe", "Fe", "B", "B", "B", "B", "B", "B", "B", "B", "B", "B", "B", "B", "B", "B", "B", "B", "B", "B", "B", "B", "B", "B", "B", "B", "Fe", "Fe", "Fe", "Fe", "Fe", "Fe", "B", "B", "B", "B", "B", "B", "B", "B", "B", "B", "B", "B", "B", "B", "B", "B", "B", "B", "B", "B", "B", "B", "B", "B", "Fe", "Fe", "Fe", "Fe", "Fe", "Fe", "B", "B", "B", "B", "B", "B", "B", "B", "B", "B", "B", "B", "B", "B", "B", "B", "B", "B", "B", "B", "B", "B", "B", "B", "Fe", "Fe", "Fe", "Fe", "Fe", "Fe", "B", "B", "B", "B", "B", "B", "B", "B", "B", "B", "B", "B", "B", "B", "B", "B", "B", "B", "B", "B", "B", "B", "B", "B", "Fe", "Fe", "Fe", "Fe", "Fe", "Fe", "B", "B", "B", "B", "B", "B", "B", "B", "B", "B", "B", "B", "B", "B", "B", "B", "B", "B"], "cartesian_positions_angstrom": [[-6.488, 0.439, -15.761], [-3.469, 1.018, -15.745], [-7.486, 5.67, -15.747], [-1.464, 6.817, -15.733], [-0.467, 1.595, -15.71], [-4.467, 6.238, -15.681], [-5.852, -2.881, -15.01], [-2.807, -2.308, -14.986], [-1.823, 8.719, -14.98], [-6.803, 2.358, -14.984], [-0.924, 3.474, -14.968], [-3.812, 2.943, -14.939], [-6.227, -0.983, -14.19], [-1.192, 5.416, -14.17], [-0.182, 0.191, -14.12], [-3.199, -0.435, -14.132], [-7.197, 4.246, -14.108], [-4.202, 4.844, -14.05], [-3.517, 1.192, -13.877], [-6.565, 0.687, -13.857], [-5.541, -4.498, -13.855], [-1.49, 7.102, -13.841], [-0.498, 1.846, -13.771], [-7.554, -2.232, -13.766], [-4.506, 6.49, -13.719], [-4.537, -1.651, -13.729], [-8.504, 3.014, -13.697], [-1.503, -1.062, -13.671], [-5.255, 1.873, -13.67], [-7.245, -3.864, -13.617], [-4.2, -3.278, -13.619], [-2.573, 4.157, -13.58], [-8.196, 1.375, -13.578], [-5.457, 3.6, -13.549], [-2.15, 2.466, -13.564], [-3.182, 7.731, -13.556], [-7.85, -0.513, -12.894], [-4.938, 0.058, -12.859], [-6.807, -5.686, -12.788], [-1.847, 0.652, -12.776], [-2.655, 5.947, -12.71], [-6.013, 5.34, -12.691], [-3.817, 2.46, -12.39], [-7.787, -2.689, -11.658], [-4.28, -2.132, -11.622], [-8.114, 2.618, -11.587], [-3.583, 8.808, -11.538], [-2.312, 3.971, -11.233], [-5.683, 3.429, -11.186], [-9.204, 0.331, -11.096], [-4.349, 6.087, -11.054], [-5.812, -4.136, -11.048], [-3.579, 0.691, -10.965], [-0.194, 0.554, -10.947], [-6.434, -0.534, -10.94], [-7.985, -0.038, -8.778], [-2.034, 3.543, -8.709], [-5.957, 3.476, -8.677], [-4.035, 6.858, -8.668], [-5.987, -3.6, -8.607], [-3.96, 0.036, -8.61], [-0.025, 0.06, -8.55], [-2.002, 8.087, -7.844], [-8.013, -2.344, -7.843], [-3.998, -2.348, -7.841], [-6.012, 1.175, -7.815], [-2.011, 1.242, -7.754], [-7.978, 4.564, -7.752], [-4.009, 4.612, -7.738], [-8.027, -2.317, -5.325], [-2.007, 8.11, -5.325], [-6.02, 1.158, -5.325], [-8.027, 4.634, -5.325], [-2.007, 1.158, -5.325], [-4.013, 4.634, -5.325], [-4.013, -2.317, -5.325], [-6.02, -1.158, -4.506], [-8.027, 2.317, -4.506], [-4.013, 2.317, -4.506], [-6.02, 5.793, -4.506], [-8.027, -4.634, -4.506], [-2.007, 5.793, -4.506], [-2.007, -1.158, -4.506], [-6.02, -1.158, -2.048], [-8.027, 2.317, -2.048], [-4.013, 2.317, -2.048], [-6.02, 5.793, -2.048], [-8.027, -4.634, -2.048], [-2.007, 5.793, -2.048], [-2.007, -1.158, -2.048], [-4.013, 0.0, -1.229], [-6.02, 3.476, -1.229], [-2.007, 3.476, -1.229], [-4.013, 6.951, -1.229], [-6.02, -3.476, -1.229], [-8.027, 0.0, -1.229], [-2.007, 10.427, -1.229], [-4.013, 0.0, 1.229], [-6.02, 3.476, 1.229], [-2.007, 3.476, 1.229], [-4.013, 6.951, 1.229], [-6.02, -3.476, 1.229], [-8.027, 0.0, 1.229], [0.0, 0.0, 1.229], [-2.007, 1.158, 2.048], [-4.013, 4.634, 2.048], [-8.027, -2.317, 2.048], [-2.007, 8.11, 2.048], [-4.013, -2.317, 2.048], [-6.02, 1.158, 2.048], [-8.027, 4.634, 2.048], [-2.007, 1.158, 4.506], [-4.013, 4.634, 4.506], [-8.027, -2.317, 4.506], [-2.007, 8.11, 4.506], [-4.013, -2.317, 4.506], [-6.02, 1.158, 4.506], [-8.027, 4.634, 4.506], [-8.027, -4.634, 5.325], [-2.007, 5.793, 5.325], [-6.02, -1.158, 5.325], [-8.027, 2.317, 5.325], [-2.007, -1.158, 5.325], [-4.013, 2.317, 5.325], [-6.02, 5.793, 5.325], [-6.027, 5.825, 7.74], [-2.048, 5.857, 7.741], [-5.986, -1.199, 7.774], [-2.01, -1.147, 7.814], [-8.043, 2.354, 7.826], [-8.052, -4.608, 7.825], [-4.003, 2.287, 7.849], [-8.009, -0.039, 8.541], [-5.987, 3.546, 8.579], [-2.037, 3.6, 8.61], [-4.065, 6.968, 8.625], [-6.013, -3.52, 8.653], [-0.024, 0.054, 8.788], [-4.028, -0.083, 8.79], [-1.836, 0.553, 10.915], [-7.947, -0.495, 10.948], [-5.702, 3.931, 11.021], [-2.173, 4.254, 11.044], [-4.289, 7.06, 11.097], [-5.926, -3.964, 11.109], [-8.915, 3.411, 11.173], [-4.471, -1.01, 11.203], [-1.973, 7.997, 11.618], [-6.73, 1.705, 11.625], [-8.379, -4.223, 11.645], [-3.738, 2.372, 11.695], [-4.219, -3.084, 12.555], [-6.358, -0.44, 12.78], [-7.221, 4.749, 12.792], [-4.342, 5.314, 12.835], [-1.32, 5.872, 12.828], [-3.181, 0.2, 12.868], [-0.433, 0.652, 12.898], [-5.95, -2.298, 13.539], [-1.977, 9.24, 13.608], [-6.984, 2.896, 13.622], [-0.916, 4.043, 13.634], [-2.964, -1.72, 13.62], [-3.951, 3.487, 13.699], [-4.617, -1.118, 13.653], [-1.657, 7.596, 13.737], [-5.654, -3.996, 13.728], [-6.651, 1.247, 13.744], [-0.608, 2.399, 13.769], [-4.602, 7.031, 13.766], [-7.631, -1.679, 13.765], [-8.666, 3.545, 13.78], [-3.63, 1.846, 13.806], [-2.63, 4.696, 13.853], [-1.643, -0.539, 13.884], [-5.64, 4.122, 13.89], [-6.953, -5.232, 14.147], [-5.954, 5.809, 14.126], [-2.959, 6.356, 14.164], [-4.948, 0.57, 14.158], [-7.979, -0.02, 14.191], [-1.937, 1.16, 14.278], [-7.243, -3.294, 14.994], [-4.342, -2.718, 14.996], [-8.353, 1.913, 15.01], [-3.363, 8.252, 15.032], [-2.298, 3.086, 15.053], [-5.35, 2.491, 15.045], [-7.686, -1.394, 15.72], [-8.705, 3.811, 15.728], [-4.689, -0.824, 15.746], [-2.674, 4.965, 15.77], [-1.686, -0.242, 15.784], [-5.691, 4.35, 15.818], [-2.997, 6.592, 16.047], [-1.989, 1.399, 16.077], [-6.001, 6.0, 16.003], [-5.004, 0.793, 16.008], [-6.998, -4.981, 16.031], [-8.019, 0.233, 16.028], [-3.009, -1.505, 16.13], [-3.991, 3.693, 16.134], [-5.993, -2.068, 16.122], [-7.027, 3.115, 16.127], [-0.956, 4.291, 16.106], [-1.997, 9.498, 16.117], [-4.694, 7.268, 16.483], [-3.685, 2.058, 16.494], [-5.681, -3.73, 16.482], [-6.702, 1.477, 16.48], [-0.657, 2.654, 16.489], [-1.687, 7.858, 16.481], [-3.315, 0.132, 17.236], [-4.316, 5.339, 17.225], [-6.33, -0.444, 17.223], [-7.328, 4.761, 17.221], [-1.297, 5.927, 17.216], [-0.29, 0.716, 17.223], [-2.947, -1.793, 17.983], [-3.941, 3.421, 17.992], [-5.95, -2.369, 17.973], [-6.963, 2.842, 17.984], [-0.921, 4.003, 17.97], [-1.939, 9.214, 17.974], [-4.632, 6.991, 18.316], [-3.629, 1.78, 18.324], [-5.632, -4.012, 18.309], [-6.639, 1.203, 18.313], [-0.612, 2.362, 18.32], [-1.621, 7.573, 18.314], [-1.62, -0.532, 18.358], [-2.616, 4.68, 18.359], [-4.636, -1.111, 18.365], [-5.636, 4.099, 18.36], [-7.638, -1.692, 18.362], [-8.644, 3.519, 18.361], [-2.939, 6.319, 18.721], [-1.935, 1.106, 18.72], [-5.951, 5.74, 18.72], [-4.953, 0.529, 18.718], [-6.952, -5.266, 18.716], [-7.959, -0.051, 18.719], [-3.314, 8.252, 19.46], [-2.305, 3.038, 19.466], [-4.322, -2.756, 19.462], [-5.321, 2.461, 19.462], [-7.322, -3.334, 19.464], [-8.33, 1.879, 19.459], [-1.679, -0.24, 20.203], [-2.679, 4.977, 20.207], [-4.697, -0.819, 20.205], [-5.693, 4.394, 20.208], [-7.701, -1.397, 20.206], [-8.7, 3.812, 20.203], [-2.996, 6.616, 20.574], [-1.99, 1.398, 20.57], [-6.007, 6.033, 20.567], [-5.007, 0.821, 20.566], [-7.006, -4.975, 20.559], [-8.014, 0.244, 20.568], [-3.0, -1.492, 20.596], [-3.998, 3.725, 20.608], [-6.011, -2.072, 20.61], [-7.007, 3.137, 20.608], [-0.985, 4.303, 20.613], [-1.992, 9.512, 20.603], [-4.699, 7.295, 20.95], [-3.685, 2.082, 20.941], [-5.696, -3.715, 20.944], [-6.696, 1.499, 20.95], [-0.67, 2.662, 20.946], [-1.675, 7.874, 20.95], [-3.325, 0.151, 21.694], [-4.318, 5.369, 21.709], [-6.329, -0.428, 21.704], [-7.33, 4.781, 21.704], [-1.3, 5.948, 21.712], [-0.295, 0.737, 21.702], [-2.955, -1.782, 22.43], [-3.942, 3.446, 22.446], [-5.965, -2.352, 22.44], [-6.947, 2.855, 22.441], [-0.932, 4.028, 22.451], [-1.936, 9.223, 22.432], [-4.657, 7.012, 22.807], [-3.622, 1.806, 22.79], [-5.639, -4.011, 22.784], [-6.63, 1.214, 22.804], [-0.614, 2.377, 22.801], [-1.61, 7.591, 22.809], [-1.622, -0.529, 22.857], [-2.616, 4.704, 22.904], [-4.647, -1.108, 22.883], [-5.634, 4.112, 22.894], [-7.644, -1.67, 22.914], [-8.637, 3.514, 22.879]]}, "structure_relaxed_in_r2scan": {"lattice_angstrom": [[-2.007, 10.427, 0.0], [-8.027, -6.951, 0.0], [-3.505, -6.153, 38.881]], "species": ["B", "B", "B", "B", "B", "B", "Fe", "Fe", "Fe", "Fe", "Fe", "Fe", "B", "B", "B", "B", "B", "B", "B", "B", "B", "B", "B", "B", "B", "B", "B", "B", "B", "B", "B", "B", "B", "B", "B", "B", "Fe", "Fe", "Fe", "Fe", "Fe", "Fe", "Fe", "Ge", "Ge", "Ge", "Ge", "Ge", "Ge", "Ge", "Ge", "Ge", "Ge", "Ge", "Ge", "Ge", "Ge", "Ge", "Ge", "Ge", "Ge", "Ge", "Ge", "Ge", "Ge", "Ge", "Ge", "Ge", "Ge", "Ge", "Ge", "Ge", "Ge", "Ge", "Ge", "Ge", "Ge", "Ge", "Ge", "Ge", "Ge", "Ge", "Ge", "Ge", "Ge", "Ge", "Ge", "Ge", "Ge", "Ge", "Ge", "Ge", "Ge", "Ge", "Ge", "Ge", "Ge", "Ge", "Ge", "Ge", "Ge", "Ge", "Ge", "Ge", "Ge", "Ge", "Ge", "Ge", "Ge", "Ge", "Ge", "Ge", "Ge", "Ge", "Ge", "Ge", "Ge", "Ge", "Ge", "Ge", "Ge", "Ge", "Ge", "Ge", "Ge", "Ge", "Ge", "Ge", "Ge", "Ge", "Ge", "Ge", "Ge", "Ge", "Ge", "Ge", "Ge", "Ge", "Ge", "Ge", "Ge", "Ge", "Ge", "Ge", "Ge", "Ge", "Ge", "Ge", "Ge", "Ge", "Ge", "Fe", "Fe", "Fe", "Fe", "Fe", "Fe", "Fe", "B", "B", "B", "B", "B", "B", "B", "B", "B", "B", "B", "B", "B", "B", "B", "B", "B", "B", "B", "B", "B", "B", "B", "B", "Fe", "Fe", "Fe", "Fe", "Fe", "Fe", "B", "B", "B", "B", "B", "B", "B", "B", "B", "B", "B", "B", "B", "B", "B", "B", "B", "B", "B", "B", "B", "B", "B", "B", "Fe", "Fe", "Fe", "Fe", "Fe", "Fe", "B", "B", "B", "B", "B", "B", "B", "B", "B", "B", "B", "B", "B", "B", "B", "B", "B", "B", "B", "B", "B", "B", "B", "B", "Fe", "Fe", "Fe", "Fe", "Fe", "Fe", "B", "B", "B", "B", "B", "B", "B", "B", "B", "B", "B", "B", "B", "B", "B", "B", "B", "B", "B", "B", "B", "B", "B", "B", "Fe", "Fe", "Fe", "Fe", "Fe", "Fe", "B", "B", "B", "B", "B", "B", "B", "B", "B", "B", "B", "B", "B", "B", "B", "B", "B", "B"], "cartesian_positions_angstrom": [[-6.461, 0.368, -15.757], [-3.436, 0.942, -15.743], [-7.463, 5.59, -15.747], [-1.432, 6.743, -15.749], [-0.434, 1.531, -15.735], [-4.445, 6.175, -15.718], [-5.824, -2.955, -15.026], [-2.793, -2.375, -15.02], [-1.796, 8.647, -15.012], [-6.804, 2.28, -14.992], [-0.831, 3.416, -15.001], [-3.803, 2.878, -14.961], [-6.203, -1.043, -14.185], [-1.159, 5.346, -14.168], [-0.148, 0.119, -14.128], [-3.164, -0.5, -14.159], [-7.174, 4.172, -14.096], [-4.175, 4.759, -14.049], [-3.476, 1.122, -13.866], [-6.545, 0.631, -13.812], [-5.509, -4.571, -13.828], [-1.466, 7.026, -13.833], [-0.464, 1.801, -13.783], [-7.518, -2.295, -13.765], [-4.488, 6.426, -13.731], [-4.508, -1.726, -13.755], [-8.483, 2.939, -13.713], [-1.469, -1.138, -13.707], [-5.22, 1.803, -13.67], [-7.212, -3.921, -13.608], [-4.172, -3.345, -13.628], [-2.534, 4.082, -13.614], [-8.178, 1.312, -13.589], [-5.439, 3.517, -13.576], [-2.134, 2.407, -13.594], [-3.159, 7.66, -13.606], [-7.83, -0.574, -12.892], [-4.89, -0.006, -12.898], [-6.819, -5.758, -12.778], [-1.781, 0.596, -12.803], [-2.685, 5.876, -12.744], [-5.943, 5.27, -12.718], [-3.786, 2.404, -12.416], [-7.794, -2.748, -11.676], [-4.238, -2.146, -11.648], [-8.077, 2.55, -11.608], [-3.562, 8.711, -11.594], [-2.28, 3.915, -11.226], [-5.678, 3.362, -11.19], [-9.138, 0.275, -11.059], [-4.325, 6.05, -11.034], [-5.769, -4.126, -11.028], [-3.58, 0.648, -10.987], [-0.165, 0.423, -10.935], [-6.422, -0.633, -10.918], [-8.004, -0.036, -8.712], [-2.048, 3.529, -8.693], [-5.959, 3.452, -8.671], [-4.046, 6.865, -8.655], [-5.996, -3.585, -8.591], [-3.99, 0.022, -8.617], [-0.034, 0.006, -8.521], [-2.007, 8.049, -7.81], [-8.021, -2.356, -7.836], [-4.003, -2.347, -7.831], [-6.02, 1.16, -7.802], [-2.02, 1.214, -7.765], [-7.986, 4.56, -7.762], [-4.016, 4.61, -7.737], [-8.027, -2.317, -5.325], [-2.007, 8.11, -5.325], [-6.02, 1.158, -5.325], [-8.027, 4.634, -5.325], [-2.007, 1.158, -5.325], [-4.013, 4.634, -5.325], [-4.013, -2.317, -5.325], [-6.02, -1.158, -4.506], [-8.027, 2.317, -4.506], [-4.013, 2.317, -4.506], [-6.02, 5.793, -4.506], [-8.027, -4.634, -4.506], [-2.007, 5.793, -4.506], [-2.007, -1.158, -4.506], [-6.02, -1.158, -2.048], [-8.027, 2.317, -2.048], [-4.013, 2.317, -2.048], [-6.02, 5.793, -2.048], [-8.027, -4.634, -2.048], [-2.007, 5.793, -2.048], [-2.007, -1.158, -2.048], [-4.013, 0.0, -1.229], [-6.02, 3.476, -1.229], [-2.007, 3.476, -1.229], [-4.013, 6.951, -1.229], [-6.02, -3.476, -1.229], [-8.027, 0.0, -1.229], [-2.007, 10.427, -1.229], [-4.013, 0.0, 1.229], [-6.02, 3.476, 1.229], [-2.007, 3.476, 1.229], [-4.013, 6.951, 1.229], [-6.02, -3.476, 1.229], [-8.027, 0.0, 1.229], [0.0, 0.0, 1.229], [-2.007, 1.158, 2.048], [-4.013, 4.634, 2.048], [-8.027, -2.317, 2.048], [-2.007, 8.11, 2.048], [-4.013, -2.317, 2.048], [-6.02, 1.158, 2.048], [-8.027, 4.634, 2.048], [-2.007, 1.158, 4.506], [-4.013, 4.634, 4.506], [-8.027, -2.317, 4.506], [-2.007, 8.11, 4.506], [-4.013, -2.317, 4.506], [-6.02, 1.158, 4.506], [-8.027, 4.634, 4.506], [-8.027, -4.634, 5.325], [-2.007, 5.793, 5.325], [-6.02, -1.158, 5.325], [-8.027, 2.317, 5.325], [-2.007, -1.158, 5.325], [-4.013, 2.317, 5.325], [-6.02, 5.793, 5.325], [-6.028, 5.8, 7.743], [-2.04, 5.854, 7.742], [-6.002, -1.202, 7.768], [-2.014, -1.176, 7.795], [-8.047, 2.348, 7.809], [-8.048, -4.606, 7.824], [-4.02, 2.276, 7.867], [-8.004, -0.033, 8.55], [-6.002, 3.523, 8.595], [-2.035, 3.585, 8.586], [-4.064, 6.948, 8.628], [-6.004, -3.521, 8.648], [-0.035, 0.026, 8.699], [-4.019, -0.118, 8.742], [-1.793, 0.661, 10.941], [-7.889, -0.506, 10.971], [-5.728, 3.967, 11.042], [-2.163, 4.275, 11.001], [-4.298, 7.108, 11.118], [-5.92, -3.865, 11.137], [-9.014, 3.353, 11.055], [-4.393, -0.963, 11.155], [-1.966, 7.976, 11.609], [-6.747, 1.773, 11.663], [-8.339, -4.141, 11.684], [-3.742, 2.44, 11.726], [-4.224, -2.984, 12.572], [-6.28, -0.356, 12.808], [-7.306, 4.768, 12.803], [-4.298, 5.351, 12.83], [-1.384, 5.898, 12.787], [-3.288, 0.249, 12.902], [-0.255, 0.738, 12.914], [-5.956, -2.259, 13.53], [-1.947, 9.282, 13.609], [-6.966, 2.942, 13.667], [-0.908, 4.09, 13.622], [-2.936, -1.668, 13.574], [-3.958, 3.538, 13.708], [-4.606, -1.106, 13.686], [-1.639, 7.65, 13.736], [-5.648, -3.929, 13.734], [-6.64, 1.313, 13.776], [-0.601, 2.464, 13.787], [-4.599, 7.089, 13.736], [-7.626, -1.632, 13.71], [-8.643, 3.575, 13.845], [-3.627, 1.916, 13.834], [-2.622, 4.735, 13.858], [-1.616, -0.477, 13.75], [-5.646, 4.18, 13.882], [-6.942, -5.17, 14.199], [-5.955, 5.874, 14.105], [-2.953, 6.415, 14.16], [-4.94, 0.606, 14.203], [-7.973, 0.026, 14.17], [-1.914, 1.198, 14.233], [-7.286, -3.243, 15.023], [-4.317, -2.679, 15.048], [-8.342, 1.954, 15.046], [-3.329, 8.319, 15.013], [-2.291, 3.134, 15.065], [-5.331, 2.556, 15.073], [-7.686, -1.347, 15.724], [-8.689, 3.862, 15.774], [-4.68, -0.774, 15.739], [-2.669, 5.015, 15.78], [-1.669, -0.186, 15.752], [-5.681, 4.404, 15.828], [-2.991, 6.653, 16.019], [-1.971, 1.442, 16.034], [-5.991, 6.049, 15.978], [-4.996, 0.846, 16.002], [-6.986, -4.923, 16.03], [-8.012, 0.275, 16.007], [-2.994, -1.44, 16.093], [-3.982, 3.752, 16.137], [-5.993, -2.012, 16.094], [-7.016, 3.169, 16.135], [-0.96, 4.353, 16.104], [-1.997, 9.559, 16.102], [-4.68, 7.324, 16.446], [-3.672, 2.106, 16.472], [-5.674, -3.677, 16.454], [-6.686, 1.522, 16.463], [-0.654, 2.706, 16.47], [-1.675, 7.909, 16.456], [-3.299, 0.187, 17.248], [-4.303, 5.398, 17.245], [-6.327, -0.394, 17.246], [-7.313, 4.818, 17.25], [-1.298, 5.983, 17.238], [-0.284, 0.77, 17.242], [-2.938, -1.724, 17.982], [-3.934, 3.488, 18.01], [-5.946, -2.303, 17.983], [-6.952, 2.908, 18.009], [-0.919, 4.069, 17.989], [-1.935, 9.282, 17.987], [-4.629, 7.064, 18.28], [-3.621, 1.843, 18.296], [-5.628, -3.942, 18.284], [-6.635, 1.266, 18.292], [-0.606, 2.427, 18.295], [-1.62, 7.641, 18.288], [-1.617, -0.473, 18.361], [-2.613, 4.742, 18.369], [-4.63, -1.053, 18.358], [-5.628, 4.163, 18.37], [-7.635, -1.632, 18.368], [-8.64, 3.58, 18.367], [-2.936, 6.39, 18.694], [-1.929, 1.174, 18.694], [-5.947, 5.812, 18.692], [-4.945, 0.592, 18.691], [-6.946, -5.197, 18.696], [-7.955, 0.016, 18.693], [-3.306, 8.308, 19.456], [-2.298, 3.097, 19.463], [-4.31, -2.698, 19.455], [-5.311, 2.517, 19.46], [-7.318, -3.278, 19.463], [-8.324, 1.936, 19.461], [-1.668, -0.199, 20.216], [-2.667, 5.015, 20.227], [-4.684, -0.779, 20.214], [-5.68, 4.435, 20.227], [-7.689, -1.36, 20.226], [-8.691, 3.855, 20.224], [-2.986, 6.662, 20.548], [-1.981, 1.448, 20.546], [-5.998, 6.082, 20.542], [-4.999, 0.867, 20.543], [-7.0, -4.925, 20.546], [-8.006, 0.287, 20.548], [-2.993, -1.45, 20.613], [-3.987, 3.765, 20.626], [-6.001, -2.033, 20.627], [-7.0, 3.184, 20.622], [-0.976, 4.341, 20.637], [-1.984, 9.557, 20.618], [-4.683, 7.334, 20.918], [-3.674, 2.119, 20.917], [-5.684, -3.674, 20.924], [-6.686, 1.542, 20.922], [-0.66, 2.699, 20.926], [-1.668, 7.915, 20.923], [-3.313, 0.208, 21.666], [-4.31, 5.422, 21.678], [-6.324, -0.375, 21.675], [-7.316, 4.843, 21.678], [-1.294, 6.001, 21.686], [-0.297, 0.789, 21.678], [-2.944, -1.724, 22.441], [-3.935, 3.5, 22.459], [-5.95, -2.292, 22.465], [-6.941, 2.912, 22.449], [-0.933, 4.084, 22.475], [-1.935, 9.28, 22.442], [-4.64, 7.061, 22.791], [-3.619, 1.853, 22.79], [-5.632, -3.952, 22.804], [-6.626, 1.263, 22.8], [-0.611, 2.426, 22.815], [-1.613, 7.636, 22.803], [-1.622, -0.471, 22.876], [-2.618, 4.755, 22.915], [-4.636, -1.051, 22.887], [-5.626, 4.173, 22.902], [-7.641, -1.614, 22.936], [-8.63, 3.574, 22.874]]}}], "notes_on_the_results": {"notes": ["at hole barriers under 0.02 eV the Fermi level is inside r²SCAN's own valence band, whose holes may hold the barrier up", "the search could add or remove atoms at the chemical potentials given, as if from a reservoir, and the interface energy includes what that gained; had the two crystals been their only source, with pure elements left over, the same cells would give 1.46 J/m², or less if those elements reacted in turn"]}, "run_times": ["structure search with the learned potential PET-MAD, 5 runs (258 to 342 atoms): 975 to 1,672 s each on 16 vCPUs (Intel Xeon).", "r²SCAN relaxation in our DFT code, 2 runs (296 to 342 atoms): 412 to 864 s each on 60 vCPUs (AMD EPYC).", "r²SCAN single point in our DFT code (342 atoms): 695 s on 60 vCPUs (AMD EPYC).", "r²SCAN relaxation in our DFT code, 2 runs (258 to 260 atoms): 572 to 700 s each on 16 vCPUs (AMD EPYC).", "r²SCAN single point in our DFT code, 3 runs (258 to 296 atoms): 98 to 345 s each on 60 vCPUs (AMD EPYC)."]}